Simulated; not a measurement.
{"material": "Ni in Ti at 550 K", "family": "solutes at the grain boundaries of liners, plugs and other chip metals", "design": {"metal": "Ti", "solute": "Ni", "kelvin": 550}, "subject": "A solute's segregation to high-angle grain boundaries of a metal", "method": "The DFT code: r²SCAN with PAW at 420 eV and Gaussian smearing of 0.2 eV, extrapolated to none, with spin where the host is Co, and a starting spin on solutes that may keep one. One solute lies in a crystal of 96 to 128 atoms, or at one of three high-angle boundaries in a periodic bicrystal of 80 to 112. The learned potential PET-OMat (or PET-MAD, for Ti, and for O and F in Co, Mo and W) picks up to four sites at each, and DFT relaxes them. The boundaries' widths, the harmonic vibrations and the thermal expansion come from such a potential. White and Coghlan's isotherm combines the sites. Each energy is corrected, from DFT's stress, for the strain that the cell would release if the grain could swell or the boundary widen. The boundary's stiffness is the potential's.", "check_against_measurements": {"summary": "No usable free energy of one solute was found measured in any of these metals, so the checks are on others. On fourteen pairs in Cu, Ni, Al, Pt and Nb, the change between two solutes was 0.28 eV off, against 0.46 for predicting no change, and on ten in Fe it was 0.55 against 0.35, mostly since P and S were 1.1 and 0.7 eV too strong, with nearly every large change in the right direction. The measured values were about 0.6 of ours, so the error grows with the strength. Four pairs in hcp metals were checked, which is too few for a verdict. Ca and Y in Mg (−0.37 and −0.25 eV) were near the −0.32 and −0.27 that we derived from single boundaries' profiles (Mouhib 2024, whose own value from the peak is about −0.16, and Robson 2016). Co and Cr in Zr were too strong by 1.2 and 0.5 eV, against tracer diffusion's −0.07 and 0 (Corvalán Moya 2007), and the cause is unchecked. In an as-grown Ru film, which needn't be at equilibrium, one impurity that segregates in our calculation wasn't enriched at the boundaries (Wang and co-workers). Nothing checks the deepest site or the added volume, and the clean boundaries' energies, which the reports print, failed a check against hot metals, by threefold in W and Mo.", "properties": {"free energy of segregation to the boundaries": {"bar": "unchecked", "least_change_taken_as_resolved": "0.7 eV"}}, "failed": {"a clean boundary's energy": "an error in a change of 0.60 in the logarithm, against a bar of 0.30 and 0.50 for predicting no change"}}, "limits": "Three ordered boundaries stand for a polycrystal's. The sites fill independently, so solutes neither attract nor repel one another, beyond their own images 5 to 10 Å away. Whether the solute would dissolve or precipitate isn't tested. A site is set aside if the boundary rebuilds around it and stays so without the solute. In the small cell one grain can slide about 1 Å towards a solute. Such sites are kept, and their number is rough. A solute with no preference comes out near −0.05 eV, since the sites that are counted can make several monolayers. The boundaries in Ti, hcp Co and Au include twins or other boundaries of low energy, since some that are more general rebuild in the potential. r²SCAN in the DFT code gives hcp Co a fault of −75 mJ/m², against a measured 27 (Korner 1983), and magnetises Pd, which is held nonmagnetic here. The causes are unchecked. A solute with spin starts from one state in each cell, and no lower one is sought. In test cells of non-magnetic metals, of which only Cu's had a grain boundary, other starts lowered none by more than 0.13 eV, except Co in Au (0.7 eV). At the twist boundaries of Ti and hcp Co, the k-mesh lacks some of the cell's symmetry along its long axis, which the DFT code may warn of. The effect wasn't measured.", "values": [{"property": "volume that one dissolved atom adds", "value": -8.672, "unit": "Å³"}, {"property": "free energy of segregation to the boundaries", "value": -0.59, "unit": "eV"}, {"property": "segregation energy at the deepest site that was calculated", "value": -0.915, "unit": "eV"}], "free_energy_of_segregation_eV_by_kelvin": {"400": -0.597, "500": -0.592, "600": -0.588, "700": -0.584, "800": -0.58, "900": -0.576}, "report": "Ti is hcp here, with a = 2.935 Å, c = 4.637 Å and a bulk modulus of 118 GPa.\nIn the grain, Ni (in place of one Ti, 12 neighbours at 2.78–2.91 Å and the next at 4.15) changes the volume by -8.67 Å³, or -50% of one Ti atom's. The learned potential PET-MAD relaxed that cell, and r²SCAN relaxed it further.\nThe energy to move one Ni from the grain to each site, without vibrations, so that a negative one attracts it. The learned potential PET-MAD picked and first relaxed these sites, and r²SCAN in the DFT code relaxed them further wherever its forces asked for that. A site's number names a place in that clean boundary, and is the same for every solute in this metal. Its count can take in other sites that are nearly alike.\n  Σ13(31-40) tilt, clean 0.84 J/m² at 0 K:\n    -0.92 eV, counted as 2.0 sites/nm² (in place of one Ti, 0.8 Å from site 7, 9 neighbours at 2.37–3.00 Å and the next at 3.28)\n    -0.88 eV, counted as 2.0 sites/nm² (in place of one Ti, 0.7 Å from site 8, 9 neighbours at 2.35–3.00 Å and the next at 3.26)\n    -0.68 eV, counted as 2.0 sites/nm² (in place of one Ti, 0.6 Å from site 3, 5 neighbours at 2.34–2.54 Å and the next at 2.88)\n    -0.55 eV, counted as 2.0 sites/nm² (interstitial, 8 neighbours at 2.39–2.79 Å and the next at 3.14)\n  (10-11) twin, clean 0.12 J/m² at 0 K:\n    -0.60 eV, counted as 6.4 sites/nm² (in place of one Ti, 0.1 Å from site 2, with like sites only 2.94 Å apart, 11 neighbours at 2.50–3.12 Å and the next at 4.00)\n    -0.09 eV, counted as 19.3 sites/nm² (in place of one Ti, 0.1 Å from site 8, with like sites only 2.87 Å apart, 12 neighbours at 2.63–3.06 Å and the next at 4.12)\n    -0.04 eV, counted as 6.4 sites/nm² (in place of one Ti, 0.6 Å from site 4, with like sites only 2.94 Å apart, 10 neighbours at 2.42–3.16 Å and the next at 3.53)\n  Σ7(0001) twist, clean 0.39 J/m² at 0 K:\n    -0.33 eV, counted as 11.5 sites/nm² (in place of one Ti, 0.3 Å from site 3, with like sites only 2.95 Å apart, 12 neighbours at 2.43–3.31 Å and the next at 3.69)\n    -0.24 eV, counted as 11.5 sites/nm² (in place of one Ti, 0.3 Å from site 2, with like sites only 2.93 Å apart, 12 neighbours at 2.40–3.27 Å and the next at 3.80)\n    -0.21 eV, counted as 3.8 sites/nm² (in place of one Ti, 0.8 Å from site 1, with like sites only 2.60 Å apart, 5 neighbours at 2.42–2.61 Å and the next at 2.95)\nTo the three boundaries together, at 550 K and a quarter of a monolayer, the free energy of segregation is -0.59 eV. It would be -0.54 without the vibrations and thermal expansion, which are the learned potential's, on the structures that it relaxed.\nThe isotherm gives every solute a lone atom's energy, even on neighbouring sites. If only every second one could fill where like sites are marked as close, and no site but those listed, the free energy would be -0.52 eV.", "cells": [{"cell": "clean grain", "k_mesh": [5, 5, 4], "energy_eV": -240419.26746947475, "stress_GPa": [[-0.0823, -0.0, 0.0], [-0.0, -0.0823, 0.0], [0.0, 0.0, -0.0944]], "total_site_moment_bohr_magnetons": 0.0, "start_made_by": "the ideal lattice", "start_angstrom": {"symbols": ["Ti", "Ti", "Ti", "Ti", "Ti", "Ti", "Ti", "Ti", "Ti", "Ti", "Ti", "Ti", "Ti", "Ti", "Ti", "Ti", "Ti", "Ti", "Ti", "Ti", "Ti", "Ti", "Ti", "Ti", "Ti", "Ti", "Ti", "Ti", "Ti", "Ti", "Ti", "Ti", "Ti", "Ti", "Ti", "Ti", "Ti", "Ti", "Ti", "Ti", "Ti", "Ti", "Ti", "Ti", "Ti", "Ti", "Ti", "Ti", "Ti", "Ti", "Ti", "Ti", "Ti", "Ti", "Ti", "Ti", "Ti", "Ti", "Ti", "Ti", "Ti", "Ti", "Ti", "Ti", "Ti", "Ti", "Ti", "Ti", "Ti", "Ti", "Ti", "Ti", "Ti", "Ti", "Ti", "Ti", "Ti", "Ti", "Ti", "Ti", "Ti", "Ti", "Ti", "Ti", "Ti", "Ti", "Ti", "Ti", "Ti", "Ti", "Ti", "Ti", "Ti", "Ti", "Ti", "Ti"], "cell": [[11.7404, 0.0, 0.0], [-5.8702, 10.167485, 0.0], [0.0, 0.0, 13.9107]], "positions": [[0.0, 0.0, 0.0], [0.0, 1.694581, 2.31845], [0.0, 0.0, 4.6369], [0.0, 1.694581, 6.95535], [0.0, 0.0, 9.2738], [0.0, 1.694581, 11.59225], [-1.46755, 2.541871, 0.0], [-1.46755, 4.236452, 2.31845], [-1.46755, 2.541871, 4.6369], [-1.46755, 4.236452, 6.95535], [-1.46755, 2.541871, 9.2738], [-1.46755, 4.236452, 11.59225], [-2.9351, 5.083742, 0.0], [-2.9351, 6.778323, 2.31845], [-2.9351, 5.083742, 4.6369], [-2.9351, 6.778323, 6.95535], [-2.9351, 5.083742, 9.2738], [-2.9351, 6.778323, 11.59225], [-4.40265, 7.625613, 0.0], [-4.40265, 9.320194, 2.31845], [-4.40265, 7.625613, 4.6369], [-4.40265, 9.320194, 6.95535], [-4.40265, 7.625613, 9.2738], [-4.40265, 9.320194, 11.59225], [2.9351, 0.0, 0.0], [2.9351, 1.694581, 2.31845], [2.9351, 0.0, 4.6369], [2.9351, 1.694581, 6.95535], [2.9351, 0.0, 9.2738], [2.9351, 1.694581, 11.59225], [1.46755, 2.541871, 0.0], [1.46755, 4.236452, 2.31845], [1.46755, 2.541871, 4.6369], [1.46755, 4.236452, 6.95535], [1.46755, 2.541871, 9.2738], [1.46755, 4.236452, 11.59225], [0.0, 5.083742, 0.0], [0.0, 6.778323, 2.31845], [0.0, 5.083742, 4.6369], [0.0, 6.778323, 6.95535], [0.0, 5.083742, 9.2738], [0.0, 6.778323, 11.59225], [-1.46755, 7.625613, 0.0], [-1.46755, 9.320194, 2.31845], [-1.46755, 7.625613, 4.6369], [-1.46755, 9.320194, 6.95535], [-1.46755, 7.625613, 9.2738], [-1.46755, 9.320194, 11.59225], [5.8702, 0.0, 0.0], [5.8702, 1.694581, 2.31845], [5.8702, 0.0, 4.6369], [5.8702, 1.694581, 6.95535], [5.8702, 0.0, 9.2738], [5.8702, 1.694581, 11.59225], [4.40265, 2.541871, 0.0], [4.40265, 4.236452, 2.31845], [4.40265, 2.541871, 4.6369], [4.40265, 4.236452, 6.95535], [4.40265, 2.541871, 9.2738], [4.40265, 4.236452, 11.59225], [2.9351, 5.083742, 0.0], [2.9351, 6.778323, 2.31845], [2.9351, 5.083742, 4.6369], [2.9351, 6.778323, 6.95535], [2.9351, 5.083742, 9.2738], [2.9351, 6.778323, 11.59225], [1.46755, 7.625613, 0.0], [1.46755, 9.320194, 2.31845], [1.46755, 7.625613, 4.6369], [1.46755, 9.320194, 6.95535], [1.46755, 7.625613, 9.2738], [1.46755, 9.320194, 11.59225], [8.8053, 0.0, 0.0], [8.8053, 1.694581, 2.31845], [8.8053, 0.0, 4.6369], [8.8053, 1.694581, 6.95535], [8.8053, 0.0, 9.2738], [8.8053, 1.694581, 11.59225], [7.33775, 2.541871, 0.0], [7.33775, 4.236452, 2.31845], [7.33775, 2.541871, 4.6369], [7.33775, 4.236452, 6.95535], [7.33775, 2.541871, 9.2738], [7.33775, 4.236452, 11.59225], [5.8702, 5.083742, 0.0], [5.8702, 6.778323, 2.31845], [5.8702, 5.083742, 4.6369], [5.8702, 6.778323, 6.95535], [5.8702, 5.083742, 9.2738], [5.8702, 6.778323, 11.59225], [4.40265, 7.625613, 0.0], [4.40265, 9.320194, 2.31845], [4.40265, 7.625613, 4.6369], [4.40265, 9.320194, 6.95535], [4.40265, 7.625613, 9.2738], [4.40265, 9.320194, 11.59225]]}, "relaxed_by_dft_angstrom": {"symbols": ["Ti", "Ti", "Ti", "Ti", "Ti", "Ti", "Ti", "Ti", "Ti", "Ti", "Ti", "Ti", "Ti", "Ti", "Ti", "Ti", "Ti", "Ti", "Ti", "Ti", "Ti", "Ti", "Ti", "Ti", "Ti", "Ti", "Ti", "Ti", "Ti", "Ti", "Ti", "Ti", "Ti", "Ti", "Ti", "Ti", "Ti", "Ti", "Ti", "Ti", "Ti", "Ti", "Ti", "Ti", "Ti", "Ti", "Ti", "Ti", "Ti", "Ti", "Ti", "Ti", "Ti", "Ti", "Ti", "Ti", "Ti", "Ti", "Ti", "Ti", "Ti", "Ti", "Ti", "Ti", "Ti", "Ti", "Ti", "Ti", "Ti", "Ti", "Ti", "Ti", "Ti", "Ti", "Ti", "Ti", "Ti", "Ti", "Ti", "Ti", "Ti", "Ti", "Ti", "Ti", "Ti", "Ti", "Ti", "Ti", "Ti", "Ti", "Ti", "Ti", "Ti", "Ti", "Ti", "Ti"], "cell": [[11.7404, 0.0, 0.0], [-5.8702, 10.167485, 0.0], [0.0, 0.0, 13.9107]], "positions": [[-0.0, -0.0, -0.0], [0.0, 1.694581, 2.31845], [-0.0, -0.0, 4.6369], [0.0, 1.694581, 6.95535], [-0.0, -0.0, 9.2738], [0.0, 1.694581, 11.59225], [-1.46755, 2.541871, -0.0], [-1.46755, 4.236452, 2.31845], [-1.46755, 2.541871, 4.6369], [-1.46755, 4.236452, 6.95535], [-1.46755, 2.541871, 9.2738], [-1.46755, 4.236452, 11.59225], [-2.9351, 5.083742, -0.0], [-2.9351, 6.778323, 2.31845], [-2.9351, 5.083742, 4.6369], [-2.9351, 6.778323, 6.95535], [-2.9351, 5.083742, 9.2738], [-2.9351, 6.778323, 11.59225], [-4.40265, 7.625613, -0.0], [-4.40265, 9.320194, 2.31845], [-4.40265, 7.625613, 4.6369], [-4.40265, 9.320194, 6.95535], [-4.40265, 7.625613, 9.2738], [-4.40265, 9.320194, 11.59225], [2.9351, -0.0, -0.0], [2.9351, 1.694581, 2.31845], [2.9351, -0.0, 4.6369], [2.9351, 1.694581, 6.95535], [2.9351, -0.0, 9.2738], [2.9351, 1.694581, 11.59225], [1.46755, 2.541871, -0.0], [1.46755, 4.236452, 2.31845], [1.46755, 2.541871, 4.6369], [1.46755, 4.236452, 6.95535], [1.46755, 2.541871, 9.2738], [1.46755, 4.236452, 11.59225], [-0.0, 5.083742, -0.0], [-0.0, 6.778323, 2.31845], [-0.0, 5.083742, 4.6369], [-0.0, 6.778323, 6.95535], [-0.0, 5.083742, 9.2738], [-0.0, 6.778323, 11.59225], [-1.46755, 7.625613, -0.0], [-1.46755, 9.320194, 2.31845], [-1.46755, 7.625613, 4.6369], [-1.46755, 9.320194, 6.95535], [-1.46755, 7.625613, 9.2738], [-1.46755, 9.320194, 11.59225], [5.8702, -0.0, -0.0], [5.8702, 1.694581, 2.31845], [5.8702, -0.0, 4.6369], [5.8702, 1.694581, 6.95535], [5.8702, -0.0, 9.2738], [5.8702, 1.694581, 11.59225], [4.40265, 2.541871, -0.0], [4.40265, 4.236452, 2.31845], [4.40265, 2.541871, 4.6369], [4.40265, 4.236452, 6.95535], [4.40265, 2.541871, 9.2738], [4.40265, 4.236452, 11.59225], [2.9351, 5.083742, -0.0], [2.9351, 6.778323, 2.31845], [2.9351, 5.083742, 4.6369], [2.9351, 6.778323, 6.95535], [2.9351, 5.083742, 9.2738], [2.9351, 6.778323, 11.59225], [1.46755, 7.625613, -0.0], [1.46755, 9.320194, 2.31845], [1.46755, 7.625613, 4.6369], [1.46755, 9.320194, 6.95535], [1.46755, 7.625613, 9.2738], [1.46755, 9.320194, 11.59225], [8.8053, -0.0, -0.0], [8.8053, 1.694581, 2.31845], [8.8053, -0.0, 4.6369], [8.8053, 1.694581, 6.95535], [8.8053, -0.0, 9.2738], [8.8053, 1.694581, 11.59225], [7.33775, 2.541871, -0.0], [7.33775, 4.236452, 2.31845], [7.33775, 2.541871, 4.6369], [7.33775, 4.236452, 6.95535], [7.33775, 2.541871, 9.2738], [7.33775, 4.236452, 11.59225], [5.8702, 5.083742, -0.0], [5.8702, 6.778323, 2.31845], [5.8702, 5.083742, 4.6369], [5.8702, 6.778323, 6.95535], [5.8702, 5.083742, 9.2738], [5.8702, 6.778323, 11.59225], [4.40265, 7.625613, -0.0], [4.40265, 9.320194, 2.31845], [4.40265, 7.625613, 4.6369], [4.40265, 9.320194, 6.95535], [4.40265, 7.625613, 9.2738], [4.40265, 9.320194, 11.59225]]}}, {"cell": "grain with one Ni", "site": "in place of one Ti, 12 neighbours at 2.78–2.91 Å and the next at 4.15", "energy_from_the_grain_eV": 0.0, "k_mesh": [5, 5, 4], "energy_eV": -243760.1484563767, "stress_GPa": [[0.4865, -0.0, -0.0], [-0.0, 0.4865, -0.0], [-0.0, -0.0, 0.6089]], "total_site_moment_bohr_magnetons": 0.0, "start_made_by": "relaxation in the learned potential PET-MAD", "start_angstrom": {"symbols": ["Ni", "Ti", "Ti", "Ti", "Ti", "Ti", "Ti", "Ti", "Ti", "Ti", "Ti", "Ti", "Ti", "Ti", "Ti", "Ti", "Ti", "Ti", "Ti", "Ti", "Ti", "Ti", "Ti", "Ti", "Ti", "Ti", "Ti", "Ti", "Ti", "Ti", "Ti", "Ti", "Ti", "Ti", "Ti", "Ti", "Ti", "Ti", "Ti", "Ti", "Ti", "Ti", "Ti", "Ti", "Ti", "Ti", "Ti", "Ti", "Ti", "Ti", "Ti", "Ti", "Ti", "Ti", "Ti", "Ti", "Ti", "Ti", "Ti", "Ti", "Ti", "Ti", "Ti", "Ti", "Ti", "Ti", "Ti", "Ti", "Ti", "Ti", "Ti", "Ti", "Ti", "Ti", "Ti", "Ti", "Ti", "Ti", "Ti", "Ti", "Ti", "Ti", "Ti", "Ti", "Ti", "Ti", "Ti", "Ti", "Ti", "Ti", "Ti", "Ti", "Ti", "Ti", "Ti", "Ti"], "cell": [[11.7404, 0.0, 0.0], [-5.8702, 10.167485, 0.0], [0.0, 0.0, 13.9107]], "positions": [[0.000944, 0.003896, 0.004883], [0.000944, 1.628175, 2.252066], [0.000944, 0.003896, 4.585919], [0.000944, 1.696569, 6.960233], [0.000944, 0.003896, 9.334547], [0.000944, 1.628175, 11.6684], [-1.489655, 2.47149, 0.004883], [-1.455705, 4.223983, 2.312408], [-1.45113, 2.544321, 4.628713], [-1.46801, 4.237323, 6.960233], [-1.45113, 2.544321, 9.291753], [-1.455705, 4.223983, 11.608058], [-2.930054, 5.090007, 0.004883], [-2.942878, 6.799842, 2.312408], [-2.934875, 5.087223, 4.631485], [-2.937478, 6.782517, 6.960233], [-2.934875, 5.087223, 9.288981], [-2.942878, 6.799842, 11.608058], [-4.477557, 7.646688, 0.004883], [-4.462589, 9.359242, 2.252066], [-4.395221, 7.643636, 4.628713], [-4.403359, 9.325045, 6.960233], [-4.395221, 7.643636, 9.291753], [-4.462589, 9.359242, 11.6684], [2.883242, 0.060996, 0.004883], [2.959277, 1.71189, 2.341347], [2.927053, -0.008783, 4.628713], [2.928928, 1.694368, 6.960233], [2.927053, -0.008783, 9.291753], [2.959277, 1.71189, 11.579119], [1.491543, 2.47149, 0.004883], [1.457593, 4.223983, 2.312408], [1.453018, 2.544321, 4.628713], [1.469898, 4.237323, 6.960233], [1.453018, 2.544321, 9.291753], [1.457593, 4.223983, 11.608058], [0.000944, 5.053497, 0.004883], [0.000944, 6.782219, 2.299642], [0.000944, 5.095689, 4.637056], [0.000944, 6.782219, 6.960233], [0.000944, 5.095689, 9.28341], [0.000944, 6.782219, 11.620824], [-1.496173, 7.646581, 0.004883], [-1.486229, 9.322833, 2.312408], [-1.459635, 7.625485, 4.637056], [-1.468524, 9.326819, 6.960233], [-1.459635, 7.625485, 9.28341], [-1.486229, 9.322833, 11.608058], [5.871144, -0.00084, 0.004883], [5.871144, 1.698502, 2.318458], [5.871144, 0.004727, 4.631485], [5.871144, 1.695545, 6.960233], [5.871144, 0.004727, 9.288981], [5.871144, 1.698502, 11.602008], [4.388582, 2.5371, 0.004883], [4.403616, 4.240336, 2.318458], [4.405462, 2.546846, 4.649488], [4.401055, 4.241814, 6.960233], [4.405462, 2.546846, 9.270977], [4.403616, 4.240336, 11.602008], [2.931942, 5.090007, 0.004883], [2.944766, 6.799842, 2.312408], [2.936764, 5.087223, 4.631485], [2.939366, 6.782517, 6.960233], [2.936764, 5.087223, 9.288981], [2.944766, 6.799842, 11.608058], [1.498062, 7.646581, 0.004883], [1.488117, 9.322833, 2.312408], [1.461523, 7.625485, 4.637056], [1.470412, 9.326819, 6.960233], [1.461523, 7.625485, 9.28341], [1.488117, 9.322833, 11.608058], [8.859046, 0.060996, 0.004883], [8.783011, 1.71189, 2.341347], [8.815235, -0.008783, 4.628713], [8.813361, 1.694368, 6.960233], [8.815235, -0.008783, 9.291753], [8.783011, 1.71189, 11.579119], [7.353706, 2.5371, 0.004883], [7.338672, 4.240336, 2.318458], [7.336826, 2.546846, 4.649488], [7.341233, 4.241814, 6.960233], [7.336826, 2.546846, 9.270977], [7.338672, 4.240336, 11.602008], [5.871144, 5.104973, 0.004883], [5.871144, 6.755392, 2.341347], [5.871144, 5.085482, 4.649488], [5.871144, 6.790437, 6.960233], [5.871144, 5.085482, 9.270977], [5.871144, 6.755392, 11.579119], [4.479445, 7.646688, 0.004883], [4.464478, 9.359242, 2.252066], [4.397109, 7.643636, 4.628713], [4.405247, 9.325045, 6.960233], [4.397109, 7.643636, 9.291753], [4.464478, 9.359242, 11.6684]]}, "relaxed_by_dft_angstrom": {"symbols": ["Ni", "Ti", "Ti", "Ti", "Ti", "Ti", "Ti", "Ti", "Ti", "Ti", "Ti", "Ti", "Ti", "Ti", "Ti", "Ti", "Ti", "Ti", "Ti", "Ti", "Ti", "Ti", "Ti", "Ti", "Ti", "Ti", "Ti", "Ti", "Ti", "Ti", "Ti", "Ti", "Ti", "Ti", "Ti", "Ti", "Ti", "Ti", "Ti", "Ti", "Ti", "Ti", "Ti", "Ti", "Ti", "Ti", "Ti", "Ti", "Ti", "Ti", "Ti", "Ti", "Ti", "Ti", "Ti", "Ti", "Ti", "Ti", "Ti", "Ti", "Ti", "Ti", "Ti", "Ti", "Ti", "Ti", "Ti", "Ti", "Ti", "Ti", "Ti", "Ti", "Ti", "Ti", "Ti", "Ti", "Ti", "Ti", "Ti", "Ti", "Ti", "Ti", "Ti", "Ti", "Ti", "Ti", "Ti", "Ti", "Ti", "Ti", "Ti", "Ti", "Ti", "Ti", "Ti", "Ti"], "cell": [[11.7404, 0.0, 0.0], [-5.8702, 10.167485, 0.0], [0.0, 0.0, 13.9107]], "positions": [[0.000944, 0.003896, 0.004883], [0.000944, 1.641869, 2.254281], [0.000944, 0.003896, 4.575375], [0.000944, 1.694042, 6.960233], [0.000944, 0.003896, 9.345091], [0.000944, 1.641869, 11.666185], [-1.507743, 2.493637, 0.004883], [-1.459919, 4.235309, 2.311575], [-1.446966, 2.540761, 4.629868], [-1.468308, 4.239025, 6.960233], [-1.446966, 2.540761, 9.290598], [-1.459919, 4.235309, 11.608891], [-2.93476, 5.08729, 0.004883], [-2.935177, 6.790531, 2.311575], [-2.939147, 5.084757, 4.629507], [-2.936153, 6.781407, 6.960233], [-2.939147, 5.084757, 9.290959], [-2.935177, 6.790531, 11.608891], [-4.467421, 7.619949, 0.004883], [-4.45073, 9.352395, 2.254281], [-4.396221, 7.649022, 4.629868], [-4.405547, 9.326308, 6.960233], [-4.396221, 7.649022, 9.290598], [-4.45073, 9.352395, 11.666185], [2.911467, 0.065587, 0.004883], [2.963753, 1.714475, 2.352942], [2.921889, -0.01061, 4.629868], [2.927468, 1.693526, 6.960233], [2.921889, -0.01061, 9.290598], [2.963753, 1.714475, 11.567524], [1.509631, 2.493637, 0.004883], [1.461807, 4.235309, 2.311575], [1.448854, 2.540761, 4.629868], [1.470196, 4.239025, 6.960233], [1.448854, 2.540761, 9.290598], [1.461807, 4.235309, 11.608891], [0.000944, 5.046502, 0.004883], [0.000944, 6.782219, 2.291029], [0.000944, 5.100693, 4.637559], [0.000944, 6.782219, 6.960233], [0.000944, 5.100693, 9.282907], [0.000944, 6.782219, 11.629437], [-1.502232, 7.650078, 0.004883], [-1.474314, 9.320819, 2.311575], [-1.4553, 7.622983, 4.637559], [-1.466901, 9.326227, 6.960233], [-1.4553, 7.622983, 9.282907], [-1.474314, 9.320819, 11.608891], [5.871144, 0.004593, 0.004883], [5.871144, 1.70521, 2.32172], [5.871144, 0.00966, 4.629507], [5.871144, 1.693394, 6.960233], [5.871144, 0.00966, 9.290959], [5.871144, 1.70521, 11.598746], [4.407549, 2.548051, 0.004883], [4.409425, 4.236982, 2.32172], [4.405818, 2.547051, 4.650435], [4.399192, 4.24289, 6.960233], [4.405818, 2.547051, 9.270031], [4.409425, 4.236982, 11.598746], [2.936648, 5.08729, 0.004883], [2.937065, 6.790531, 2.311575], [2.941036, 5.084757, 4.629507], [2.938041, 6.781407, 6.960233], [2.941036, 5.084757, 9.290959], [2.937065, 6.790531, 11.608891], [1.50412, 7.650078, 0.004883], [1.476202, 9.320819, 2.311575], [1.457189, 7.622983, 4.637559], [1.468789, 9.326227, 6.960233], [1.457189, 7.622983, 9.282907], [1.476202, 9.320819, 11.608891], [8.830821, 0.065587, 0.004883], [8.778535, 1.714475, 2.352942], [8.8204, -0.01061, 4.629868], [8.81482, 1.693526, 6.960233], [8.8204, -0.01061, 9.290598], [8.778535, 1.714475, 11.567524], [7.334739, 2.548051, 0.004883], [7.332863, 4.236982, 2.32172], [7.33647, 2.547051, 4.650435], [7.343096, 4.24289, 6.960233], [7.33647, 2.547051, 9.270031], [7.332863, 4.236982, 11.598746], [5.871144, 5.083072, 0.004883], [5.871144, 6.750224, 2.352942], [5.871144, 5.085071, 4.650435], [5.871144, 6.792122, 6.960233], [5.871144, 5.085071, 9.270031], [5.871144, 6.750224, 11.567524], [4.469309, 7.619949, 0.004883], [4.452618, 9.352395, 2.254281], [4.398109, 7.649022, 4.629868], [4.407435, 9.326308, 6.960233], [4.398109, 7.649022, 9.290598], [4.452618, 9.352395, 11.666185]]}}, {"cell": "clean Σ13(31-40) tilt boundary", "k_mesh": [4, 3, 2], "energy_eV": -280478.9120762817, "stress_GPa": [[-3.136, -0.0759, -0.1435], [-0.0759, -0.3206, -0.0244], [-0.1435, -0.0244, -0.8672]], "total_site_moment_bohr_magnetons": 0.0, "start_made_by": "relaxation in the learned potential PET-MAD", "start_angstrom": {"symbols": ["Ti", "Ti", "Ti", "Ti", "Ti", "Ti", "Ti", "Ti", "Ti", "Ti", "Ti", "Ti", "Ti", "Ti", "Ti", "Ti", "Ti", "Ti", "Ti", "Ti", "Ti", "Ti", "Ti", "Ti", "Ti", "Ti", "Ti", "Ti", "Ti", "Ti", "Ti", "Ti", "Ti", "Ti", "Ti", "Ti", "Ti", "Ti", "Ti", "Ti", "Ti", "Ti", "Ti", "Ti", "Ti", "Ti", "Ti", "Ti", "Ti", "Ti", "Ti", "Ti", "Ti", "Ti", "Ti", "Ti", "Ti", "Ti", "Ti", "Ti", "Ti", "Ti", "Ti", "Ti", "Ti", "Ti", "Ti", "Ti", "Ti", "Ti", "Ti", "Ti", "Ti", "Ti", "Ti", "Ti", "Ti", "Ti", "Ti", "Ti", "Ti", "Ti", "Ti", "Ti", "Ti", "Ti", "Ti", "Ti", "Ti", "Ti", "Ti", "Ti", "Ti", "Ti", "Ti", "Ti", "Ti", "Ti", "Ti", "Ti", "Ti", "Ti", "Ti", "Ti", "Ti", "Ti", "Ti", "Ti", "Ti", "Ti", "Ti", "Ti"], "cell": [[9.2738, 0.0, 0.0], [0.0, 10.582654, 0.0], [2.086605, -4.938572, 19.524311]], "positions": [[8.28454, 0.054344, 15.128377], [10.50137, 6.194177, 14.885966], [7.538523, 2.852863, 15.818952], [10.363365, -1.494287, 15.483573], [8.005874, 5.680644, 16.382661], [10.213457, 1.228113, 16.4364], [7.984972, -2.030272, 17.153544], [10.044853, 4.093215, 16.814181], [7.900077, 0.761094, 18.014877], [10.309619, -3.689929, 17.655989], [7.80404, 3.67524, 18.53224], [10.24223, -0.876169, 18.376243], [7.956606, -4.107916, 19.294708], [10.191912, 2.090138, 19.084585], [1.199149, 3.616692, 0.462917], [3.434455, 9.814746, 0.252795], [1.148831, 6.582999, 1.17126], [3.587021, 2.03159, 1.015263], [1.081442, 9.396759, 1.891513], [3.490984, 4.945736, 1.532626], [1.346208, 1.613615, 2.733321], [3.40609, 7.737102, 2.393959], [1.177604, 4.478717, 3.111103], [3.385187, 0.026186, 3.164842], [1.027696, 7.201117, 4.06393], [3.852539, 2.853967, 3.72855], [0.889691, -0.487348, 4.661536], [3.106521, 5.652486, 4.419126], [9.22433, 2.667513, 14.161333], [3.19349, -2.632634, 14.402546], [8.777668, 5.357126, 13.477312], [1.925109, 0.89383, 13.749151], [9.54044, -2.452385, 12.815077], [2.073404, 3.833525, 13.125368], [9.078475, 0.382243, 12.218897], [2.203842, 6.518549, 12.106542], [9.113709, 3.333952, 11.418415], [2.378839, -1.214925, 11.834881], [9.151986, 6.068601, 10.530876], [2.144233, 1.670867, 11.042547], [9.231581, -1.655996, 10.125378], [2.240914, 4.457767, 10.149531], [9.150147, 1.249063, 9.397972], [2.15948, 7.362826, 9.422124], [9.246828, 4.035963, 8.504955], [2.239075, -0.361771, 9.016626], [9.012222, 6.921755, 7.712621], [2.277352, 2.372878, 8.129088], [9.187219, -0.811719, 7.44096], [2.312587, 5.324586, 7.328606], [9.317657, 1.873305, 6.422135], [1.850622, 8.159215, 6.732426], [9.465952, 4.813, 5.798351], [2.613393, 0.349703, 6.07019], [8.197571, 8.339464, 5.144956], [2.166732, 3.039317, 5.38617], [3.64764, 0.054344, 15.128377], [5.86447, 6.194177, 14.885966], [2.901623, 2.852863, 15.818952], [5.726465, -1.494287, 15.483573], [3.368974, 5.680644, 16.382661], [5.576557, 1.228113, 16.4364], [3.348072, -2.030272, 17.153544], [5.407953, 4.093215, 16.814181], [3.263177, 0.761094, 18.014877], [5.672719, -3.689929, 17.655989], [3.16714, 3.67524, 18.53224], [5.60533, -0.876169, 18.376243], [3.319706, -4.107916, 19.294708], [5.555012, 2.090138, 19.084585], [5.836049, 3.616692, 0.462917], [8.071355, 9.814746, 0.252795], [5.785731, 6.582999, 1.17126], [8.223921, 2.03159, 1.015263], [5.718342, 9.396759, 1.891513], [8.127884, 4.945736, 1.532626], [5.983108, 1.613615, 2.733321], [8.04299, 7.737102, 2.393959], [5.814504, 4.478717, 3.111103], [8.022087, 0.026186, 3.164842], [5.664596, 7.201117, 4.06393], [8.489439, 2.853967, 3.72855], [5.526591, -0.487348, 4.661536], [7.743421, 5.652486, 4.419126], [4.58743, 2.667513, 14.161333], [7.83039, -2.632634, 14.402546], [4.140768, 5.357126, 13.477312], [6.562009, 0.89383, 13.749151], [4.90354, -2.452385, 12.815077], [6.710304, 3.833525, 13.125368], [4.441575, 0.382243, 12.218897], [6.840742, 6.518549, 12.106542], [4.476809, 3.333952, 11.418415], [7.015739, -1.214925, 11.834881], [4.515086, 6.068601, 10.530876], [6.781133, 1.670867, 11.042547], [4.594681, -1.655996, 10.125378], [6.877814, 4.457767, 10.149531], [4.513247, 1.249063, 9.397972], [6.79638, 7.362826, 9.422124], [4.609928, 4.035963, 8.504955], [6.875975, -0.361771, 9.016626], [4.375322, 6.921755, 7.712621], [6.914252, 2.372878, 8.129088], [4.550319, -0.811719, 7.44096], [6.949487, 5.324586, 7.328606], [4.680757, 1.873305, 6.422135], [6.487522, 8.159215, 6.732426], [4.829052, 4.813, 5.798351], [7.250293, 0.349703, 6.07019], [3.560671, 8.339464, 5.144956], [6.803632, 3.039317, 5.38617]]}, "relaxed_by_dft_angstrom": {"symbols": ["Ti", "Ti", "Ti", "Ti", "Ti", "Ti", "Ti", "Ti", "Ti", "Ti", "Ti", "Ti", "Ti", "Ti", "Ti", "Ti", "Ti", "Ti", "Ti", "Ti", "Ti", "Ti", "Ti", "Ti", "Ti", "Ti", "Ti", "Ti", "Ti", "Ti", "Ti", "Ti", "Ti", "Ti", "Ti", "Ti", "Ti", "Ti", "Ti", "Ti", "Ti", "Ti", "Ti", "Ti", "Ti", "Ti", "Ti", "Ti", "Ti", "Ti", "Ti", "Ti", "Ti", "Ti", "Ti", "Ti", "Ti", "Ti", "Ti", "Ti", "Ti", "Ti", "Ti", "Ti", "Ti", "Ti", "Ti", "Ti", "Ti", "Ti", "Ti", "Ti", "Ti", "Ti", "Ti", "Ti", "Ti", "Ti", "Ti", "Ti", "Ti", "Ti", "Ti", "Ti", "Ti", "Ti", "Ti", "Ti", "Ti", "Ti", "Ti", "Ti", "Ti", "Ti", "Ti", "Ti", "Ti", "Ti", "Ti", "Ti", "Ti", "Ti", "Ti", "Ti", "Ti", "Ti", "Ti", "Ti", "Ti", "Ti", "Ti", "Ti"], "cell": [[9.2738, 0.0, 0.0], [0.0, 10.582654, 0.0], [2.086605, -4.938572, 19.524311]], "positions": [[8.266245, -0.003844, 15.125327], [10.488684, 6.119645, 14.911225], [7.601742, 2.863128, 15.837667], [10.343627, -1.551484, 15.533203], [7.991599, 5.681297, 16.443662], [10.244124, 1.194685, 16.413109], [7.950306, -2.040427, 17.19225], [10.093816, 4.073308, 16.882448], [7.910004, 0.767075, 17.980974], [10.285554, -3.683872, 17.661337], [7.833141, 3.657098, 18.557568], [10.222191, -0.878294, 18.394464], [7.947344, -4.088056, 19.29952], [10.214422, 2.043683, 19.083473], [1.176639, 3.663147, 0.464029], [3.443718, 9.794886, 0.247982], [1.16887, 6.585124, 1.153038], [3.55792, 2.049732, 0.989935], [1.105507, 9.390702, 1.886165], [3.481057, 4.939755, 1.566528], [1.297245, 1.633522, 2.665054], [3.440755, 7.747257, 2.355253], [1.146937, 4.512145, 3.134393], [3.399462, 0.025533, 3.103841], [1.047434, 7.258314, 4.0143], [3.789319, 2.843702, 3.709835], [0.902377, -0.412815, 4.636277], [3.124816, 5.710673, 4.422176], [9.23041, 2.62554, 14.116963], [3.206888, -2.692462, 14.452464], [8.82481, 5.311663, 13.444288], [1.936064, 0.812288, 13.72427], [9.512648, -2.419723, 12.813399], [2.11737, 3.764682, 13.100728], [9.10428, 0.410212, 12.159538], [2.169004, 6.491472, 12.125931], [9.143169, 3.333716, 11.389454], [2.366476, -1.235673, 11.780823], [9.128286, 6.096689, 10.534258], [2.159727, 1.670412, 11.020416], [9.245279, -1.649528, 10.119512], [2.241889, 4.450624, 10.15898], [9.149172, 1.256206, 9.388523], [2.145783, 7.356358, 9.427991], [9.231334, 4.036418, 8.527087], [2.262776, -0.389859, 9.013244], [9.024585, 6.942502, 7.76668], [2.247892, 2.373114, 8.158049], [9.222057, -0.784643, 7.421572], [2.286781, 5.296618, 7.387965], [9.273691, 1.942148, 6.446775], [1.878413, 8.126553, 6.734103], [9.454997, 4.894541, 5.823233], [2.566251, 0.395167, 6.103214], [8.184173, 8.399292, 5.095038], [2.160651, 3.08129, 5.43054], [3.629345, -0.003844, 15.125327], [5.851784, 6.119645, 14.911225], [2.964842, 2.863128, 15.837667], [5.706727, -1.551484, 15.533203], [3.354699, 5.681297, 16.443662], [5.607224, 1.194685, 16.413109], [3.313406, -2.040427, 17.19225], [5.456916, 4.073308, 16.882448], [3.273104, 0.767075, 17.980974], [5.648654, -3.683872, 17.661337], [3.196241, 3.657098, 18.557568], [5.585291, -0.878294, 18.394464], [3.310444, -4.088056, 19.29952], [5.577522, 2.043683, 19.083473], [5.813539, 3.663147, 0.464029], [8.080618, 9.794886, 0.247982], [5.80577, 6.585124, 1.153038], [8.19482, 2.049732, 0.989935], [5.742407, 9.390702, 1.886165], [8.117957, 4.939755, 1.566528], [5.934145, 1.633522, 2.665054], [8.077655, 7.747257, 2.355253], [5.783837, 4.512145, 3.134393], [8.036362, 0.025533, 3.103841], [5.684334, 7.258314, 4.0143], [8.426219, 2.843702, 3.709835], [5.539277, -0.412815, 4.636277], [7.761716, 5.710673, 4.422176], [4.59351, 2.62554, 14.116963], [7.843788, -2.692462, 14.452464], [4.18791, 5.311663, 13.444288], [6.572964, 0.812288, 13.72427], [4.875748, -2.419723, 12.813399], [6.75427, 3.764682, 13.100728], [4.46738, 0.410212, 12.159538], [6.805904, 6.491472, 12.125931], [4.506269, 3.333716, 11.389454], [7.003376, -1.235673, 11.780823], [4.491386, 6.096689, 10.534258], [6.796627, 1.670412, 11.020416], [4.608379, -1.649528, 10.119512], [6.878789, 4.450624, 10.15898], [4.512272, 1.256206, 9.388523], [6.782683, 7.356358, 9.427991], [4.594434, 4.036418, 8.527087], [6.899676, -0.389859, 9.013244], [4.387685, 6.942502, 7.76668], [6.884792, 2.373114, 8.158049], [4.585157, -0.784643, 7.421572], [6.923681, 5.296618, 7.387965], [4.636791, 1.942148, 6.446775], [6.515313, 8.126553, 6.734103], [4.818097, 4.894541, 5.823233], [7.203151, 0.395167, 6.103214], [3.547273, 8.399292, 5.095038], [6.797551, 3.08129, 5.43054]]}}, {"cell": "Σ13(31-40) tilt boundary with one Ni", "site": "in place of one Ti, 0.8 Å from site 7, 9 neighbours at 2.37–3.00 Å and the next at 3.28", "energy_from_the_grain_eV": -0.915, "k_mesh": [4, 3, 2], "energy_eV": -283820.71610846394, "stress_GPa": [[-2.5755, -0.1382, -0.5487], [-0.1382, -0.1758, -0.2937], [-0.5487, -0.2937, -0.4145]], "total_site_moment_bohr_magnetons": 0.0, "start_made_by": "relaxation in the learned potential PET-MAD", "start_angstrom": {"symbols": ["Ti", "Ti", "Ti", "Ti", "Ti", "Ti", "Ti", "Ti", "Ti", "Ti", "Ti", "Ti", "Ti", "Ti", "Ti", "Ti", "Ti", "Ti", "Ti", "Ti", "Ti", "Ti", "Ti", "Ti", "Ti", "Ti", "Ti", "Ti", "Ni", "Ti", "Ti", "Ti", "Ti", "Ti", "Ti", "Ti", "Ti", "Ti", "Ti", "Ti", "Ti", "Ti", "Ti", "Ti", "Ti", "Ti", "Ti", "Ti", "Ti", "Ti", "Ti", "Ti", "Ti", "Ti", "Ti", "Ti", "Ti", "Ti", "Ti", "Ti", "Ti", "Ti", "Ti", "Ti", "Ti", "Ti", "Ti", "Ti", "Ti", "Ti", "Ti", "Ti", "Ti", "Ti", "Ti", "Ti", "Ti", "Ti", "Ti", "Ti", "Ti", "Ti", "Ti", "Ti", "Ti", "Ti", "Ti", "Ti", "Ti", "Ti", "Ti", "Ti", "Ti", "Ti", "Ti", "Ti", "Ti", "Ti", "Ti", "Ti", "Ti", "Ti", "Ti", "Ti", "Ti", "Ti", "Ti", "Ti", "Ti", "Ti", "Ti", "Ti"], "cell": [[9.2738, 0.0, 0.0], [0.0, 10.582654, 0.0], [2.086605, -4.938572, 19.524311]], "positions": [[8.264172, -0.001386, 15.09076], [10.452373, 6.157438, 14.984781], [7.994309, 3.001239, 15.563959], [10.322545, -1.509798, 15.540608], [8.035261, 5.774282, 16.554063], [10.314336, 1.274276, 16.315206], [7.971444, -1.998835, 17.200943], [10.27174, 4.204346, 17.042406], [7.997587, 0.875163, 17.888973], [10.338157, -3.592399, 17.714738], [7.919697, 3.66348, 18.48734], [10.260916, -0.775631, 18.372591], [7.998216, -4.027497, 19.321645], [10.307274, 2.101737, 19.0454], [1.212494, 3.712046, 0.459716], [3.539224, 9.838008, 0.247502], [1.212459, 6.610808, 1.161733], [3.591054, 2.107656, 0.991828], [1.156491, 9.427472, 1.916963], [3.515435, 4.987785, 1.571962], [1.316267, 1.676515, 2.684737], [3.472031, 7.769434, 2.347134], [1.166046, 4.545686, 3.138105], [3.423942, 0.069497, 3.115502], [1.059852, 7.28951, 4.027157], [3.807738, 2.885163, 3.724582], [0.910269, -0.37904, 4.65142], [3.121294, 5.7393, 4.448023], [8.898028, 2.232842, 13.459733], [3.168784, -2.702268, 14.46304], [8.789462, 5.257134, 13.494299], [1.835394, 0.739087, 13.722002], [9.482004, -2.482717, 12.820923], [1.817682, 3.584118, 13.558353], [9.047326, 0.292205, 12.070541], [2.060534, 6.280893, 12.228869], [9.086891, 3.328799, 11.331083], [2.316918, -1.341135, 11.784687], [9.072025, 6.074415, 10.509757], [2.078321, 1.595893, 11.099361], [9.197529, -1.714653, 10.081207], [2.192332, 4.409572, 10.209971], [9.109133, 1.24633, 9.381958], [2.126131, 7.297672, 9.484248], [9.200741, 4.04792, 8.529846], [2.228943, -0.422785, 9.05394], [8.99945, 6.962252, 7.758293], [2.208405, 2.351887, 8.209928], [9.220574, -0.758549, 7.402063], [2.270104, 5.281368, 7.41702], [9.264852, 1.972977, 6.446795], [1.887606, 8.133444, 6.765355], [9.46364, 4.924337, 5.821018], [2.559889, 0.410595, 6.129275], [8.173552, 8.433555, 5.083843], [2.166161, 3.103416, 5.451599], [3.640061, -0.005654, 15.15662], [5.906227, 6.077605, 14.887618], [3.175515, 2.883832, 16.059188], [5.687193, -1.582946, 15.553682], [3.433079, 5.713015, 16.461335], [5.763471, 1.252922, 16.330971], [3.334378, -2.019536, 17.217424], [5.636871, 4.071301, 16.82855], [3.341557, 0.791004, 17.961017], [5.678806, -3.656239, 17.682728], [3.318453, 3.758643, 18.640272], [5.637929, -0.814737, 18.3679], [3.349765, -4.048346, 19.35489], [5.63059, 2.067448, 19.064098], [5.84966, 3.746835, 0.441299], [8.120969, 9.831584, 0.289379], [5.858039, 6.636399, 1.100753], [8.220126, 2.125988, 1.012036], [5.779394, 9.41133, 1.909664], [8.152829, 4.998739, 1.569797], [5.943501, 1.669972, 2.66895], [8.112657, 7.78297, 2.35639], [5.808101, 4.551656, 3.118347], [8.056072, 0.072108, 3.114591], [5.69293, 7.282744, 3.998318], [8.43865, 2.884345, 3.72273], [5.543979, -0.382684, 4.651809], [7.764991, 5.740355, 4.437865], [4.52447, 2.550951, 14.089534], [7.8086, -2.688728, 14.435766], [4.101863, 5.211989, 13.502514], [6.497685, 0.688298, 13.705718], [4.842955, -2.480905, 12.826053], [6.67038, 3.722422, 13.037859], [4.409338, 0.326328, 12.165862], [6.805363, 6.436253, 12.141094], [4.390904, 3.310361, 11.450599], [6.944733, -1.312174, 11.740175], [4.440941, 6.067334, 10.608336], [6.735184, 1.645478, 11.042639], [4.567109, -1.673207, 10.111756], [6.808451, 4.397752, 10.171759], [4.468335, 1.260166, 9.418867], [6.736263, 7.309035, 9.424575], [4.55041, 4.034193, 8.549292], [6.869082, -0.407843, 9.023341], [4.364288, 6.938718, 7.78929], [6.850778, 2.35944, 8.173061], [4.569274, -0.768349, 7.430552], [6.909076, 5.285192, 7.391941], [4.623781, 1.965633, 6.467431], [6.505162, 8.131649, 6.743746], [4.82362, 4.921499, 5.821332], [7.199807, 0.416298, 6.112473], [3.548815, 8.430274, 5.092764], [6.79102, 3.100865, 5.431853]]}, "relaxed_by_dft_angstrom": {"symbols": ["Ti", "Ti", "Ti", "Ti", "Ti", "Ti", "Ti", "Ti", "Ti", "Ti", "Ti", "Ti", "Ti", "Ti", "Ti", "Ti", "Ti", "Ti", "Ti", "Ti", "Ti", "Ti", "Ti", "Ti", "Ti", "Ti", "Ti", "Ti", "Ni", "Ti", "Ti", "Ti", "Ti", "Ti", "Ti", "Ti", "Ti", "Ti", "Ti", "Ti", "Ti", "Ti", "Ti", "Ti", "Ti", "Ti", "Ti", "Ti", "Ti", "Ti", "Ti", "Ti", "Ti", "Ti", "Ti", "Ti", "Ti", "Ti", "Ti", "Ti", "Ti", "Ti", "Ti", "Ti", "Ti", "Ti", "Ti", "Ti", "Ti", "Ti", "Ti", "Ti", "Ti", "Ti", "Ti", "Ti", "Ti", "Ti", "Ti", "Ti", "Ti", "Ti", "Ti", "Ti", "Ti", "Ti", "Ti", "Ti", "Ti", "Ti", "Ti", "Ti", "Ti", "Ti", "Ti", "Ti", "Ti", "Ti", "Ti", "Ti", "Ti", "Ti", "Ti", "Ti", "Ti", "Ti", "Ti", "Ti", "Ti", "Ti", "Ti", "Ti"], "cell": [[9.2738, 0.0, 0.0], [0.0, 10.582654, 0.0], [2.086605, -4.938572, 19.524311]], "positions": [[8.253088, 0.026139, 15.070208], [10.475991, 6.188882, 14.978761], [7.992768, 2.967028, 15.581182], [10.32655, -1.50304, 15.527409], [8.048077, 5.756628, 16.515863], [10.339223, 1.243839, 16.307291], [8.000221, -1.993333, 17.186987], [10.247928, 4.21655, 17.006501], [8.013849, 0.870678, 17.887481], [10.358572, -3.605846, 17.700886], [7.912877, 3.683402, 18.487297], [10.283155, -0.791469, 18.381097], [8.013998, -4.016438, 19.31512], [10.310865, 2.118838, 19.025679], [1.242882, 3.710456, 0.461036], [3.550842, 9.847327, 0.237117], [1.227149, 6.624537, 1.151159], [3.608824, 2.105211, 0.994576], [1.17733, 9.438743, 1.906949], [3.53765, 4.994585, 1.571214], [1.330673, 1.685357, 2.692418], [3.492432, 7.76861, 2.339739], [1.182858, 4.557024, 3.131535], [3.436043, 0.073032, 3.117971], [1.06982, 7.292247, 4.020884], [3.821035, 2.890724, 3.722289], [0.910285, -0.382274, 4.657798], [3.105668, 5.741449, 4.472016], [8.932365, 2.257062, 13.526917], [3.191085, -2.697054, 14.465093], [8.744278, 5.251231, 13.551913], [1.861149, 0.745345, 13.717353], [9.456682, -2.500923, 12.80765], [1.815186, 3.60879, 13.530788], [9.013557, 0.295188, 12.11774], [2.070338, 6.309407, 12.212854], [9.07514, 3.328863, 11.350141], [2.302261, -1.337461, 11.784434], [9.055374, 6.048519, 10.535651], [2.050913, 1.577026, 11.114954], [9.17828, -1.70958, 10.083771], [2.180802, 4.418126, 10.20819], [9.091603, 1.230976, 9.386061], [2.111961, 7.301791, 9.485758], [9.186362, 4.035725, 8.527421], [2.201963, -0.428706, 9.046001], [8.994837, 6.944207, 7.758605], [2.201047, 2.34846, 8.205838], [9.19296, -0.768167, 7.415177], [2.262302, 5.274534, 7.42825], [9.26496, 1.966517, 6.448974], [1.88724, 8.125046, 6.77041], [9.476101, 4.924612, 5.812246], [2.559285, 0.40993, 6.123625], [8.173489, 8.430342, 5.083409], [2.172353, 3.107546, 5.461371], [3.604469, -0.009835, 15.165094], [5.925805, 6.094206, 14.867847], [3.112657, 2.896757, 16.036819], [5.699949, -1.573475, 15.543208], [3.45598, 5.695745, 16.442961], [5.755878, 1.240412, 16.34083], [3.358741, -2.015536, 17.20669], [5.612619, 4.049484, 16.79928], [3.357718, 0.791245, 17.96637], [5.698893, -3.657038, 17.679706], [3.314538, 3.76694, 18.616312], [5.661716, -0.824589, 18.372726], [3.363468, -4.045404, 19.350129], [5.64089, 2.07359, 19.062515], [5.873946, 3.737797, 0.44934], [8.12188, 9.837009, 0.293977], [5.881882, 6.64124, 1.098602], [8.241437, 2.129821, 1.012805], [5.786735, 9.417666, 1.910476], [8.178905, 5.003598, 1.5595], [5.959564, 1.671562, 2.664527], [8.138635, 7.78866, 2.352026], [5.831761, 4.559469, 3.113519], [8.068927, 0.070563, 3.114206], [5.705366, 7.279171, 3.982809], [8.445809, 2.887492, 3.724712], [5.544992, -0.375428, 4.656744], [7.751737, 5.738749, 4.455103], [4.510788, 2.553088, 14.108414], [7.819712, -2.668177, 14.434145], [4.088224, 5.21297, 13.50331], [6.462811, 0.700108, 13.722358], [4.815602, -2.48116, 12.813665], [6.670133, 3.717429, 13.074997], [4.393204, 0.330889, 12.171655], [6.775925, 6.418369, 12.144555], [4.375849, 3.307466, 11.458253], [6.932043, -1.326181, 11.755201], [4.431881, 6.061026, 10.584573], [6.71686, 1.650667, 11.049763], [4.541836, -1.681707, 10.106891], [6.796554, 4.398779, 10.166296], [4.437632, 1.249116, 9.432753], [6.738552, 7.313455, 9.435828], [4.542331, 4.02151, 8.546985], [6.839965, -0.411437, 9.034809], [4.360911, 6.934746, 7.786406], [6.841858, 2.336136, 8.17676], [4.550975, -0.763297, 7.432079], [6.890416, 5.272323, 7.40273], [4.620529, 1.963194, 6.466752], [6.499043, 8.124655, 6.745145], [4.836145, 4.928251, 5.804552], [7.201111, 0.411062, 6.105271], [3.553866, 8.435069, 5.082339], [6.794332, 3.099981, 5.442809]]}}, {"cell": "Σ13(31-40) tilt boundary with one Ni", "site": "in place of one Ti, 0.7 Å from site 8, 9 neighbours at 2.35–3.00 Å and the next at 3.26", "energy_from_the_grain_eV": -0.876, "k_mesh": [4, 3, 2], "energy_eV": -283820.6768168421, "stress_GPa": [[-2.7019, 0.0206, -0.5483], [0.0206, -0.1232, 0.1779], [-0.5483, 0.1779, -0.4051]], "total_site_moment_bohr_magnetons": 0.0, "start_made_by": "relaxation in the learned potential PET-MAD", "start_angstrom": {"symbols": ["Ti", "Ti", "Ti", "Ti", "Ti", "Ti", "Ti", "Ti", "Ti", "Ti", "Ti", "Ti", "Ti", "Ti", "Ti", "Ti", "Ti", "Ti", "Ti", "Ti", "Ti", "Ti", "Ti", "Ti", "Ti", "Ti", "Ti", "Ti", "Ti", "Ti", "Ti", "Ti", "Ti", "Ti", "Ti", "Ti", "Ti", "Ti", "Ti", "Ti", "Ti", "Ti", "Ti", "Ti", "Ti", "Ti", "Ti", "Ti", "Ti", "Ti", "Ti", "Ti", "Ti", "Ti", "Ni", "Ti", "Ti", "Ti", "Ti", "Ti", "Ti", "Ti", "Ti", "Ti", "Ti", "Ti", "Ti", "Ti", "Ti", "Ti", "Ti", "Ti", "Ti", "Ti", "Ti", "Ti", "Ti", "Ti", "Ti", "Ti", "Ti", "Ti", "Ti", "Ti", "Ti", "Ti", "Ti", "Ti", "Ti", "Ti", "Ti", "Ti", "Ti", "Ti", "Ti", "Ti", "Ti", "Ti", "Ti", "Ti", "Ti", "Ti", "Ti", "Ti", "Ti", "Ti", "Ti", "Ti", "Ti", "Ti", "Ti", "Ti"], "cell": [[9.2738, 0.0, 0.0], [0.0, 10.582654, 0.0], [2.086605, -4.938572, 19.524311]], "positions": [[8.277668, -0.015767, 15.128877], [10.50296, 6.093292, 14.911962], [7.600642, 2.861383, 15.843002], [10.34705, -1.572849, 15.53495], [7.990757, 5.689586, 16.446934], [10.244019, 1.179709, 16.412414], [7.932761, -2.029314, 17.203332], [10.082903, 4.063806, 16.887689], [7.880095, 0.787389, 17.977098], [10.269217, -3.68292, 17.650811], [7.794237, 3.679985, 18.562751], [10.200523, -0.869634, 18.393183], [7.914154, -4.066285, 19.313095], [10.171955, 2.043484, 19.084801], [1.148722, 3.729425, 0.524821], [3.391888, 9.801137, 0.273152], [1.103794, 6.624982, 1.22916], [3.518215, 2.063077, 0.989726], [1.028553, 9.458935, 1.957343], [3.435956, 4.962245, 1.634313], [1.263711, 1.721653, 2.687092], [3.305843, 7.760922, 2.43641], [1.04972, 4.698214, 3.22639], [3.354273, 0.092174, 3.123745], [0.829952, 7.388347, 4.438283], [3.772356, 2.887371, 3.720755], [0.826105, -0.346119, 4.658025], [3.071251, 5.790892, 4.472738], [9.23046, 2.604825, 14.127652], [3.227333, -2.705679, 14.471508], [8.827836, 5.289578, 13.452499], [1.941425, 0.788208, 13.72736], [9.529967, -2.441644, 12.8063], [2.127689, 3.729812, 13.117226], [9.122923, 0.370592, 12.159017], [2.220655, 6.465902, 12.149732], [9.164518, 3.273842, 11.40705], [2.3875, -1.25164, 11.783998], [9.158645, 6.067189, 10.574957], [2.189374, 1.634674, 11.018086], [9.3189, -1.697811, 10.079744], [2.275012, 4.426352, 10.203156], [9.186159, 1.183017, 9.374734], [2.246992, 7.264592, 9.491308], [9.276387, 3.98453, 8.587681], [2.322929, -0.39778, 8.994039], [9.189816, 6.842256, 7.858735], [2.263782, 2.364444, 8.178367], [9.288274, -0.851992, 7.328925], [2.367132, 5.276633, 7.385939], [9.254201, 1.9087, 6.469925], [2.122215, 8.137556, 6.956004], [9.421096, 4.83, 5.898374], [2.586091, 0.395433, 6.136693], [7.956508, 8.780433, 4.478445], [2.133986, 3.07954, 5.434734], [3.634356, -0.014183, 15.146854], [5.858781, 6.101159, 14.916137], [2.97393, 2.859815, 15.863742], [5.710735, -1.562756, 15.543914], [3.351677, 5.685066, 16.472473], [5.596967, 1.188058, 16.426294], [3.302828, -2.028762, 17.229488], [5.443231, 4.066851, 16.908588], [3.246084, 0.794894, 18.015926], [5.630021, -3.686266, 17.673772], [3.158856, 3.678315, 18.609901], [5.554352, -0.860069, 18.416475], [3.27045, -4.052903, 19.342249], [5.520309, 2.053805, 19.117318], [5.768973, 3.705936, 0.458724], [8.032725, 9.811043, 0.246917], [5.727019, 6.635841, 1.152105], [8.155533, 2.113007, 0.969375], [5.661383, 9.413865, 1.881607], [8.060566, 4.97203, 1.558875], [5.89036, 1.694958, 2.630296], [8.006455, 7.776499, 2.309463], [5.786126, 4.553099, 3.14452], [7.993365, 0.121405, 3.014919], [5.613172, 7.278645, 3.928333], [8.4105, 2.897305, 3.723233], [5.486556, -0.305254, 4.620006], [7.756435, 5.766802, 4.477181], [4.602106, 2.605013, 14.130856], [7.849762, -2.697343, 14.44662], [4.199171, 5.28652, 13.456016], [6.589602, 0.784155, 13.715613], [4.891738, -2.439747, 12.805625], [6.760497, 3.73483, 13.096931], [4.47729, 0.385186, 12.176483], [6.829968, 6.481937, 12.132428], [4.529188, 3.298023, 11.392858], [7.024174, -1.260273, 11.724912], [4.572445, 6.070211, 10.528107], [6.821664, 1.608359, 11.004464], [4.656941, -1.661794, 10.097591], [6.911072, 4.399943, 10.184682], [4.56566, 1.211525, 9.364288], [6.86444, 7.355957, 9.345737], [4.616624, 4.018939, 8.542068], [6.984387, -0.463648, 8.923598], [4.569468, 6.940369, 7.721607], [6.906528, 2.352351, 8.15771], [4.747538, -0.829834, 7.342812], [6.973318, 5.210711, 7.477952], [4.62522, 1.970195, 6.465128], [6.873714, 7.993331, 6.45889], [4.885688, 4.935253, 5.796385], [7.216513, 0.388679, 6.068426], [3.540767, 8.431554, 5.099064], [6.7742, 3.069228, 5.406658]]}, "relaxed_by_dft_angstrom": {"symbols": ["Ti", "Ti", "Ti", "Ti", "Ti", "Ti", "Ti", "Ti", "Ti", "Ti", "Ti", "Ti", "Ti", "Ti", "Ti", "Ti", "Ti", "Ti", "Ti", "Ti", "Ti", "Ti", "Ti", "Ti", "Ti", "Ti", "Ti", "Ti", "Ti", "Ti", "Ti", "Ti", "Ti", "Ti", "Ti", "Ti", "Ti", "Ti", "Ti", "Ti", "Ti", "Ti", "Ti", "Ti", "Ti", "Ti", "Ti", "Ti", "Ti", "Ti", "Ti", "Ti", "Ti", "Ti", "Ni", "Ti", "Ti", "Ti", "Ti", "Ti", "Ti", "Ti", "Ti", "Ti", "Ti", "Ti", "Ti", "Ti", "Ti", "Ti", "Ti", "Ti", "Ti", "Ti", "Ti", "Ti", "Ti", "Ti", "Ti", "Ti", "Ti", "Ti", "Ti", "Ti", "Ti", "Ti", "Ti", "Ti", "Ti", "Ti", "Ti", "Ti", "Ti", "Ti", "Ti", "Ti", "Ti", "Ti", "Ti", "Ti", "Ti", "Ti", "Ti", "Ti", "Ti", "Ti", "Ti", "Ti", "Ti", "Ti", "Ti", "Ti"], "cell": [[9.2738, 0.0, 0.0], [0.0, 10.582654, 0.0], [2.086605, -4.938572, 19.524311]], "positions": [[8.263189, -0.016241, 15.148721], [10.508689, 6.089879, 14.909226], [7.594819, 2.867537, 15.842443], [10.337788, -1.581141, 15.513734], [7.985513, 5.695205, 16.447352], [10.244618, 1.183286, 16.419057], [7.92994, -2.020109, 17.201329], [10.082049, 4.065474, 16.88793], [7.874892, 0.802065, 17.992739], [10.25975, -3.676233, 17.6632], [7.80646, 3.69126, 18.566085], [10.19202, -0.85542, 18.383932], [7.909544, -4.063891, 19.313774], [10.183898, 2.049697, 19.092958], [1.135126, 3.710517, 0.511546], [3.395733, 9.806846, 0.285725], [1.117676, 6.604758, 1.222555], [3.513111, 2.072006, 0.987876], [1.026612, 9.471237, 1.964024], [3.42869, 4.961867, 1.598164], [1.246982, 1.723319, 2.678787], [3.311011, 7.754868, 2.432645], [1.056408, 4.669741, 3.210779], [3.335813, 0.089042, 3.130048], [0.800397, 7.388102, 4.41491], [3.750261, 2.891083, 3.72352], [0.818896, -0.342165, 4.653559], [3.048403, 5.789266, 4.459366], [9.237689, 2.600814, 14.132542], [3.231933, -2.702103, 14.470996], [8.835232, 5.283815, 13.461247], [1.9558, 0.787278, 13.7238], [9.529358, -2.454865, 12.788519], [2.138233, 3.724162, 13.113087], [9.133937, 0.356926, 12.166625], [2.239329, 6.45441, 12.154196], [9.187122, 3.2589, 11.407163], [2.392214, -1.259653, 11.766055], [9.173045, 6.053913, 10.591081], [2.210315, 1.62392, 11.016235], [9.306025, -1.701476, 10.06575], [2.298239, 4.426201, 10.197138], [9.198257, 1.191575, 9.38324], [2.251032, 7.272253, 9.497921], [9.298217, 3.994691, 8.57238], [2.325547, -0.407585, 8.982627], [9.184463, 6.815939, 7.874287], [2.291964, 2.367558, 8.176309], [9.295938, -0.832316, 7.308627], [2.389356, 5.299327, 7.374117], [9.263841, 1.899121, 6.471079], [2.060274, 8.129552, 6.923573], [9.436745, 4.8054, 5.898878], [2.550028, 0.401473, 6.13138], [7.92272, 8.737656, 4.532918], [2.153936, 3.080352, 5.435522], [3.620123, -0.011001, 15.161162], [5.863438, 6.095167, 14.909155], [2.972505, 2.867215, 15.860641], [5.700606, -1.569679, 15.530922], [3.342184, 5.691555, 16.471021], [5.594668, 1.189719, 16.423139], [3.294217, -2.018313, 17.218265], [5.440951, 4.070321, 16.91169], [3.251297, 0.803439, 18.023848], [5.621694, -3.678829, 17.671143], [3.163535, 3.684064, 18.602922], [5.547257, -0.858228, 18.401639], [3.270713, -4.047287, 19.329919], [5.533409, 2.068433, 19.116493], [5.770025, 3.703314, 0.458686], [8.043243, 9.823179, 0.251326], [5.737085, 6.633835, 1.158069], [8.147836, 2.097685, 0.970808], [5.669719, 9.406457, 1.906954], [8.04699, 4.98628, 1.573177], [5.877082, 1.708777, 2.644989], [8.023769, 7.76037, 2.324347], [5.756253, 4.570817, 3.135216], [7.960634, 0.104252, 3.065707], [5.631146, 7.312219, 3.987691], [8.384131, 2.900542, 3.717183], [5.429341, -0.289457, 4.646234], [7.704347, 5.745508, 4.513536], [4.613282, 2.597606, 14.124532], [7.847001, -2.691169, 14.446477], [4.20906, 5.274467, 13.456044], [6.607978, 0.781, 13.714452], [4.891921, -2.454561, 12.792611], [6.77501, 3.735054, 13.08608], [4.492151, 0.371415, 12.175438], [6.843697, 6.471521, 12.136533], [4.550036, 3.292359, 11.389665], [7.029608, -1.265552, 11.714897], [4.594345, 6.067168, 10.520411], [6.841772, 1.605713, 11.014578], [4.656518, -1.665266, 10.082328], [6.933631, 4.38935, 10.176697], [4.57455, 1.224466, 9.375994], [6.871812, 7.333, 9.359185], [4.641387, 4.025869, 8.533096], [6.980246, -0.45617, 8.907846], [4.542449, 6.967405, 7.728139], [6.933794, 2.350502, 8.155366], [4.717074, -0.801508, 7.336539], [6.984968, 5.245382, 7.444764], [4.640143, 1.971963, 6.471821], [6.887917, 8.033493, 6.519739], [4.909391, 4.945692, 5.771511], [7.206573, 0.357427, 6.039673], [3.503901, 8.43857, 5.091933], [6.781025, 3.059873, 5.411731]]}}, {"cell": "Σ13(31-40) tilt boundary with one Ni", "site": "in place of one Ti, 0.6 Å from site 3, 5 neighbours at 2.34–2.54 Å and the next at 2.88", "energy_from_the_grain_eV": -0.68, "k_mesh": [4, 3, 2], "energy_eV": -283820.4873709505, "stress_GPa": [[-2.7813, 0.1074, 0.1678], [0.1074, 0.1264, 0.2062], [0.1678, 0.2062, -0.6231]], "total_site_moment_bohr_magnetons": 0.0, "start_made_by": "relaxation in the learned potential PET-MAD", "start_angstrom": {"symbols": ["Ti", "Ti", "Ti", "Ti", "Ti", "Ti", "Ti", "Ti", "Ti", "Ti", "Ti", "Ti", "Ti", "Ti", "Ti", "Ti", "Ti", "Ti", "Ti", "Ti", "Ti", "Ti", "Ti", "Ti", "Ti", "Ti", "Ti", "Ti", "Ti", "Ti", "Ti", "Ti", "Ti", "Ti", "Ti", "Ti", "Ti", "Ti", "Ti", "Ti", "Ti", "Ti", "Ti", "Ti", "Ti", "Ti", "Ti", "Ti", "Ti", "Ti", "Ti", "Ti", "Ti", "Ti", "Ti", "Ti", "Ti", "Ti", "Ti", "Ti", "Ti", "Ti", "Ti", "Ti", "Ti", "Ti", "Ti", "Ti", "Ti", "Ti", "Ti", "Ti", "Ti", "Ti", "Ti", "Ti", "Ti", "Ti", "Ti", "Ti", "Ti", "Ti", "Ti", "Ti", "Ti", "Ti", "Ni", "Ti", "Ti", "Ti", "Ti", "Ti", "Ti", "Ti", "Ti", "Ti", "Ti", "Ti", "Ti", "Ti", "Ti", "Ti", "Ti", "Ti", "Ti", "Ti", "Ti", "Ti", "Ti", "Ti", "Ti", "Ti"], "cell": [[9.2738, 0.0, 0.0], [0.0, 10.582654, 0.0], [2.086605, -4.938572, 19.524311]], "positions": [[8.193514, -0.027276, 15.126579], [10.294775, 6.306476, 15.07867], [7.523639, 2.842772, 15.810812], [10.346046, -1.422132, 15.453684], [7.814711, 5.641026, 16.374703], [10.206884, 1.203017, 16.437301], [7.942708, -2.043597, 17.174614], [10.039145, 4.081894, 16.838009], [7.870195, 0.760677, 17.999446], [10.193769, -3.743885, 17.742368], [7.825892, 3.640158, 18.564986], [10.187715, -0.873539, 18.407141], [7.86582, -4.10866, 19.273392], [10.190191, 2.008892, 19.093535], [1.146629, 3.647604, 0.463945], [3.417599, 9.763054, 0.257104], [1.151547, 6.56779, 1.181408], [3.538349, 2.046816, 0.995918], [1.105944, 9.395388, 1.920443], [3.471608, 4.920714, 1.535698], [1.300501, 1.637808, 2.67533], [3.438893, 7.731496, 2.36372], [1.164085, 4.510074, 3.14715], [3.406983, 0.030148, 3.114091], [1.063086, 7.262038, 4.037781], [3.801156, 2.845116, 3.721435], [0.920514, -0.398844, 4.662149], [3.15226, 5.715759, 4.4269], [9.263448, 2.675394, 14.131171], [3.179625, -2.737779, 14.455989], [8.838451, 5.315686, 13.46026], [1.99542, 0.985084, 13.706837], [9.464216, -2.408434, 12.832832], [2.28782, 4.057469, 13.384367], [9.107595, 0.453758, 12.210786], [2.227967, 6.546571, 12.165741], [9.284391, 3.387734, 11.466584], [2.362297, -1.187987, 11.854241], [9.186297, 6.126985, 10.543801], [2.202945, 1.708521, 11.049595], [9.274348, -1.607687, 10.166469], [2.324808, 4.523193, 10.221492], [9.200424, 1.28977, 9.413102], [2.190871, 7.387622, 9.46673], [9.292953, 4.053478, 8.571099], [2.294149, -0.358531, 9.046677], [9.060597, 6.96212, 7.775122], [2.28733, 2.403358, 8.195787], [9.253414, -0.77331, 7.449491], [2.325094, 5.318849, 7.421034], [9.298475, 1.957046, 6.474355], [1.905561, 8.14567, 6.751495], [9.481898, 4.898639, 5.850057], [2.583855, 0.411407, 6.128402], [8.208946, 8.407088, 5.111654], [2.182099, 3.098293, 5.453677], [3.642735, -0.028296, 15.091989], [5.516755, 5.842506, 14.696182], [2.997113, 2.797893, 15.933125], [5.647673, -1.673, 15.514706], [3.208222, 5.612152, 16.531492], [5.599464, 1.126852, 16.404221], [3.212344, -2.082239, 17.159296], [5.430212, 4.050264, 17.014524], [3.250343, 0.717872, 17.987215], [5.56877, -3.693637, 17.524366], [3.136636, 3.636028, 18.614327], [5.548918, -0.964213, 18.362472], [3.296565, -4.092312, 19.291864], [5.545737, 2.022942, 19.092144], [5.794862, 3.652687, 0.456426], [8.056222, 9.793163, 0.293779], [5.796525, 6.588852, 1.165724], [8.163125, 2.021898, 0.998231], [5.73455, 9.401992, 1.896423], [8.104874, 4.919286, 1.591645], [5.93875, 1.639368, 2.677882], [8.077598, 7.75031, 2.36787], [5.775689, 4.519611, 3.142244], [8.041809, 0.026794, 3.138609], [5.705231, 7.271185, 4.028971], [8.446927, 2.84534, 3.725259], [5.550927, -0.401569, 4.647867], [7.785539, 5.715979, 4.433186], [4.582624, 2.699197, 14.157679], [7.743146, -2.79316, 14.48074], [4.405334, 5.248213, 12.699436], [6.520786, 0.808424, 13.741948], [4.818392, -2.40482, 12.755602], [6.830072, 3.680564, 13.041931], [4.491614, 0.444172, 12.129588], [6.859692, 6.517497, 12.10334], [4.583462, 3.306353, 11.350305], [6.997837, -1.22985, 11.81694], [4.559881, 6.113327, 10.462734], [6.870441, 1.683028, 11.006591], [4.635177, -1.624269, 10.121447], [6.96122, 4.447399, 10.161616], [4.558673, 1.259625, 9.383408], [6.842634, 7.3806, 9.429796], [4.643839, 4.038338, 8.530401], [6.939017, -0.375422, 9.018403], [4.413557, 6.967767, 7.759105], [6.928144, 2.393849, 8.155564], [4.607956, -0.777336, 7.425669], [6.961903, 5.306413, 7.408768], [4.657974, 1.949763, 6.453705], [6.54294, 8.137364, 6.738917], [4.845161, 4.902545, 5.830542], [7.221071, 0.405794, 6.124139], [3.558959, 8.412407, 5.096403], [6.813449, 3.088176, 5.4333]]}, "relaxed_by_dft_angstrom": {"symbols": ["Ti", "Ti", "Ti", "Ti", "Ti", "Ti", "Ti", "Ti", "Ti", "Ti", "Ti", "Ti", "Ti", "Ti", "Ti", "Ti", "Ti", "Ti", "Ti", "Ti", "Ti", "Ti", "Ti", "Ti", "Ti", "Ti", "Ti", "Ti", "Ti", "Ti", "Ti", "Ti", "Ti", "Ti", "Ti", "Ti", "Ti", "Ti", "Ti", "Ti", "Ti", "Ti", "Ti", "Ti", "Ti", "Ti", "Ti", "Ti", "Ti", "Ti", "Ti", "Ti", "Ti", "Ti", "Ti", "Ti", "Ti", "Ti", "Ti", "Ti", "Ti", "Ti", "Ti", "Ti", "Ti", "Ti", "Ti", "Ti", "Ti", "Ti", "Ti", "Ti", "Ti", "Ti", "Ti", "Ti", "Ti", "Ti", "Ti", "Ti", "Ti", "Ti", "Ti", "Ti", "Ti", "Ti", "Ni", "Ti", "Ti", "Ti", "Ti", "Ti", "Ti", "Ti", "Ti", "Ti", "Ti", "Ti", "Ti", "Ti", "Ti", "Ti", "Ti", "Ti", "Ti", "Ti", "Ti", "Ti", "Ti", "Ti", "Ti", "Ti"], "cell": [[9.2738, 0.0, 0.0], [0.0, 10.582654, 0.0], [2.086605, -4.938572, 19.524311]], "positions": [[8.230842, -0.015781, 15.111284], [10.371444, 6.25151, 15.023811], [7.512469, 2.825915, 15.809596], [10.343926, -1.456648, 15.476358], [7.870115, 5.644453, 16.341438], [10.19054, 1.210931, 16.435573], [7.947066, -2.050255, 17.162571], [10.025624, 4.06372, 16.83475], [7.865227, 0.753299, 17.994204], [10.215196, -3.740783, 17.7088], [7.820695, 3.640225, 18.571032], [10.185858, -0.884118, 18.394192], [7.86976, -4.124899, 19.268782], [10.180048, 2.011496, 19.102605], [1.134035, 3.633769, 0.468069], [3.402722, 9.748419, 0.270546], [1.140883, 6.563011, 1.180574], [3.537247, 2.037381, 0.992539], [1.078884, 9.375496, 1.924343], [3.451405, 4.908508, 1.542678], [1.280267, 1.629147, 2.656926], [3.42174, 7.724089, 2.369039], [1.140033, 4.507445, 3.147645], [3.387784, 0.020019, 3.103766], [1.050377, 7.261612, 4.045054], [3.77764, 2.833592, 3.718955], [0.907649, -0.391367, 4.66143], [3.143848, 5.71283, 4.419859], [9.276445, 2.671574, 14.131958], [3.17344, -2.708509, 14.435524], [8.870226, 5.32463, 13.437704], [1.991994, 0.932892, 13.730375], [9.4989, -2.386391, 12.821581], [2.25456, 4.006404, 13.304679], [9.130772, 0.441335, 12.195559], [2.198361, 6.568606, 12.160644], [9.262003, 3.38357, 11.45048], [2.391622, -1.182963, 11.844004], [9.189839, 6.130343, 10.525944], [2.213544, 1.724288, 11.089527], [9.292661, -1.617907, 10.148239], [2.312536, 4.516988, 10.214893], [9.210037, 1.295385, 9.413698], [2.198378, 7.398844, 9.457217], [9.296107, 4.056787, 8.552782], [2.313596, -0.352981, 9.056266], [9.061875, 6.971937, 7.764799], [2.298279, 2.412301, 8.194385], [9.264268, -0.762435, 7.443526], [2.323546, 5.327883, 7.418786], [9.298506, 1.962921, 6.474417], [1.90977, 8.152366, 6.751956], [9.476352, 4.900608, 5.846864], [2.580531, 0.41291, 6.139037], [8.199894, 8.405944, 5.109021], [2.174271, 3.095863, 5.451848], [3.639228, -0.012907, 15.104136], [5.540039, 5.871175, 14.737784], [2.985711, 2.810454, 15.925563], [5.668687, -1.670222, 15.501958], [3.251462, 5.604714, 16.525632], [5.57632, 1.118927, 16.414332], [3.244994, -2.095146, 17.15429], [5.434786, 4.045904, 16.985746], [3.233653, 0.721213, 17.993092], [5.598859, -3.723699, 17.556757], [3.131466, 3.63005, 18.598577], [5.539174, -0.954128, 18.370769], [3.296824, -4.099022, 19.302205], [5.539688, 2.011694, 19.086235], [5.782428, 3.648838, 0.44995], [8.051745, 9.791789, 0.284905], [5.777098, 6.573393, 1.169667], [8.14864, 2.015952, 0.984347], [5.721464, 9.387083, 1.898476], [8.087725, 4.912163, 1.578872], [5.921915, 1.631705, 2.669962], [8.056377, 7.730916, 2.367925], [5.758782, 4.506156, 3.137926], [8.023364, 0.019932, 3.136781], [5.690077, 7.263926, 4.037804], [8.426951, 2.838977, 3.718368], [5.53327, -0.39825, 4.64994], [7.77443, 5.707637, 4.424898], [4.605548, 2.741187, 14.187507], [7.762786, -2.754069, 14.434304], [4.314679, 5.326355, 12.817134], [6.538276, 0.817288, 13.743011], [4.867505, -2.429768, 12.802772], [6.805293, 3.737135, 13.078721], [4.511291, 0.453687, 12.161363], [6.88045, 6.515902, 12.104999], [4.597857, 3.337186, 11.372999], [7.024239, -1.220241, 11.800293], [4.568082, 6.112795, 10.518369], [6.875704, 1.685407, 11.010312], [4.661865, -1.62933, 10.146342], [6.973725, 4.460915, 10.15046], [4.557152, 1.273257, 9.407993], [6.839711, 7.384008, 9.422126], [4.648765, 4.058901, 8.538189], [6.955882, -0.365059, 9.022853], [4.420916, 6.971068, 7.763641], [6.927962, 2.396924, 8.159251], [4.614154, -0.769147, 7.437553], [6.965479, 5.31472, 7.397534], [4.655655, 1.95725, 6.460351], [6.542946, 8.146509, 6.739888], [4.831355, 4.89464, 5.840808], [7.221199, 0.405586, 6.121388], [3.555426, 8.413723, 5.100984], [6.803825, 3.082194, 5.427041]]}}, {"cell": "Σ13(31-40) tilt boundary with one Ni", "site": "interstitial, 8 neighbours at 2.39–2.79 Å and the next at 3.14", "energy_from_the_grain_eV": -0.551, "k_mesh": [4, 3, 2], "energy_eV": -286324.6790298271, "stress_GPa": [[-3.3915, -0.0127, -0.293], [-0.0127, -0.8683, -0.173], [-0.293, -0.173, -1.9234]], "total_site_moment_bohr_magnetons": 0.0, "start_made_by": "relaxation in the learned potential PET-MAD", "start_angstrom": {"symbols": ["Ti", "Ti", "Ti", "Ti", "Ti", "Ti", "Ti", "Ti", "Ti", "Ti", "Ti", "Ti", "Ti", "Ti", "Ti", "Ti", "Ti", "Ti", "Ti", "Ti", "Ti", "Ti", "Ti", "Ti", "Ti", "Ti", "Ti", "Ti", "Ti", "Ti", "Ti", "Ti", "Ti", "Ti", "Ti", "Ti", "Ti", "Ti", "Ti", "Ti", "Ti", "Ti", "Ti", "Ti", "Ti", "Ti", "Ti", "Ti", "Ti", "Ti", "Ti", "Ti", "Ti", "Ti", "Ti", "Ti", "Ti", "Ti", "Ti", "Ti", "Ti", "Ti", "Ti", "Ti", "Ti", "Ti", "Ti", "Ti", "Ti", "Ti", "Ti", "Ti", "Ti", "Ti", "Ti", "Ti", "Ti", "Ti", "Ti", "Ti", "Ti", "Ti", "Ti", "Ti", "Ti", "Ti", "Ti", "Ti", "Ti", "Ti", "Ti", "Ti", "Ti", "Ti", "Ti", "Ti", "Ti", "Ti", "Ti", "Ti", "Ti", "Ti", "Ti", "Ti", "Ti", "Ti", "Ti", "Ti", "Ti", "Ti", "Ti", "Ti", "Ni"], "cell": [[9.2738, 0.0, 0.0], [0.0, 10.582654, 0.0], [2.086605, -4.938572, 19.524311]], "positions": [[8.242254, 0.058959, 15.055478], [10.395259, 6.393159, 14.918059], [7.759937, 2.922498, 15.717942], [10.302089, -1.403478, 15.522017], [8.055081, 5.663149, 16.410238], [10.213122, 1.302217, 16.431665], [7.944874, -2.035997, 17.145661], [10.237212, 4.104909, 17.359843], [7.92954, 0.79871, 17.933577], [10.273302, -3.612335, 17.719036], [7.843771, 3.633627, 18.57236], [10.21369, -0.850288, 18.40202], [7.963639, -4.102198, 19.259098], [10.273362, 2.031689, 19.160367], [1.169482, 3.628938, 0.457799], [3.498523, 9.815276, 0.29904], [1.193096, 6.528043, 1.210784], [3.560773, 2.044897, 0.975691], [1.132663, 9.375614, 1.954974], [3.48849, 4.918889, 1.542835], [1.286252, 1.595939, 2.664459], [3.448667, 7.72989, 2.338432], [1.153392, 4.458205, 3.124255], [3.404727, 0.022685, 3.137305], [1.04252, 7.213088, 4.039918], [3.788497, 2.827832, 3.689439], [0.902491, -0.445684, 4.646411], [3.128888, 5.687523, 4.380437], [10.194402, 3.67944, 14.812245], [3.157237, -2.633057, 14.450655], [8.814736, 5.379451, 13.301805], [1.777169, 0.926186, 13.731019], [9.455933, -2.364714, 12.803063], [2.101271, 3.673711, 12.652168], [9.048778, 0.37383, 12.021447], [2.089265, 6.525899, 12.119741], [9.074598, 3.287237, 11.23352], [2.305305, -1.201266, 11.794313], [9.089604, 6.078419, 10.487204], [2.12715, 1.630657, 10.908884], [9.210546, -1.700132, 10.088935], [2.20585, 4.432048, 10.046303], [9.112149, 1.215118, 9.308159], [2.121267, 7.330627, 9.395647], [9.194149, 4.016672, 8.458672], [2.23177, -0.425837, 8.972747], [9.004248, 6.902916, 7.744945], [2.225837, 2.355996, 8.102175], [9.203784, -0.83717, 7.392262], [2.270578, 5.278843, 7.317713], [9.256964, 1.899435, 6.405514], [1.868097, 8.098215, 6.723988], [9.438091, 4.858903, 5.794622], [2.549087, 0.364564, 6.11123], [8.162598, 8.362149, 5.095277], [2.153041, 3.039164, 5.398625], [3.612217, 0.038512, 15.137505], [5.803713, 6.111696, 14.903959], [3.157042, 2.749754, 16.212512], [5.66484, -1.544711, 15.534158], [3.303999, 5.639083, 16.474427], [5.652855, 1.22602, 16.355441], [3.291199, -2.0813, 17.191434], [5.574262, 4.119055, 16.877303], [3.292705, 0.687512, 18.00461], [5.649527, -3.703971, 17.640726], [3.310013, 3.686694, 18.744235], [5.596307, -0.895596, 18.371666], [3.308763, -4.10785, 19.307776], [5.592842, 2.020453, 19.061761], [5.816303, 3.663639, 0.425868], [8.093169, 9.795298, 0.39352], [5.812694, 6.562509, 1.148471], [8.182482, 2.053008, 1.021281], [5.753837, 9.371948, 1.925095], [8.119855, 4.917798, 1.590052], [5.917403, 1.598307, 2.648076], [8.085206, 7.732864, 2.391389], [5.779118, 4.475122, 3.114341], [8.027711, 0.017416, 3.168387], [5.675089, 7.224741, 4.013512], [8.420439, 2.822297, 3.710716], [5.531557, -0.437849, 4.64792], [7.755685, 5.682427, 4.404365], [4.437588, 2.637942, 14.082906], [7.786365, -2.668419, 14.428452], [4.031773, 5.318922, 13.493889], [6.443637, 0.761424, 13.693274], [4.802876, -2.422784, 12.806089], [6.652788, 3.792897, 13.093525], [4.383584, 0.430008, 12.158752], [6.745918, 6.483542, 12.100996], [4.504229, 3.305278, 11.318369], [6.924949, -1.254236, 11.734635], [4.428678, 6.063498, 10.580518], [6.761445, 1.650441, 11.004837], [4.55481, -1.656404, 10.120889], [6.836145, 4.465881, 10.125989], [4.503127, 1.216749, 9.343136], [6.723617, 7.323418, 9.412048], [4.570958, 4.029166, 8.491472], [6.876047, -0.424988, 9.001518], [4.369373, 6.897934, 7.761814], [6.85129, 2.364471, 8.153014], [4.567938, -0.832493, 7.413686], [6.903367, 5.281056, 7.337662], [4.623058, 1.911543, 6.420581], [6.493462, 8.097697, 6.729619], [4.801963, 4.864051, 5.798709], [7.172173, 0.371567, 6.134898], [3.531341, 8.369711, 5.077192], [6.787077, 3.04943, 5.417454], [8.719005, 2.357044, 13.478993]]}, "relaxed_by_dft_angstrom": {"symbols": ["Ti", "Ti", "Ti", "Ti", "Ti", "Ti", "Ti", "Ti", "Ti", "Ti", "Ti", "Ti", "Ti", "Ti", "Ti", "Ti", "Ti", "Ti", "Ti", "Ti", "Ti", "Ti", "Ti", "Ti", "Ti", "Ti", "Ti", "Ti", "Ti", "Ti", "Ti", "Ti", "Ti", "Ti", "Ti", "Ti", "Ti", "Ti", "Ti", "Ti", "Ti", "Ti", "Ti", "Ti", "Ti", "Ti", "Ti", "Ti", "Ti", "Ti", "Ti", "Ti", "Ti", "Ti", "Ti", "Ti", "Ti", "Ti", "Ti", "Ti", "Ti", "Ti", "Ti", "Ti", "Ti", "Ti", "Ti", "Ti", "Ti", "Ti", "Ti", "Ti", "Ti", "Ti", "Ti", "Ti", "Ti", "Ti", "Ti", "Ti", "Ti", "Ti", "Ti", "Ti", "Ti", "Ti", "Ti", "Ti", "Ti", "Ti", "Ti", "Ti", "Ti", "Ti", "Ti", "Ti", "Ti", "Ti", "Ti", "Ti", "Ti", "Ti", "Ti", "Ti", "Ti", "Ti", "Ti", "Ti", "Ti", "Ti", "Ti", "Ti", "Ni"], "cell": [[9.2738, 0.0, 0.0], [0.0, 10.582654, 0.0], [2.086605, -4.938572, 19.524311]], "positions": [[8.231943, 0.099745, 15.033576], [10.393148, 6.488359, 14.910073], [7.724382, 2.921434, 15.761601], [10.300705, -1.346754, 15.513597], [8.069912, 5.6461, 16.349832], [10.223983, 1.341422, 16.393959], [7.963801, -2.02554, 17.141855], [10.171441, 4.089319, 17.266902], [7.948247, 0.803146, 17.937343], [10.270748, -3.623483, 17.726077], [7.81676, 3.653854, 18.605147], [10.221546, -0.82607, 18.401793], [7.95194, -4.105164, 19.275118], [10.252838, 2.054911, 19.16946], [1.171605, 3.648818, 0.460758], [3.470726, 9.817509, 0.306827], [1.195565, 6.548003, 1.207067], [3.566361, 2.058211, 0.969935], [1.117384, 9.385782, 1.951879], [3.493753, 4.916513, 1.544483], [1.291427, 1.610463, 2.651151], [3.445302, 7.7413, 2.350059], [1.155207, 4.478374, 3.126268], [3.401328, 0.033219, 3.135261], [1.046478, 7.226724, 4.060842], [3.787777, 2.829449, 3.684753], [0.907044, -0.437691, 4.640393], [3.138921, 5.685615, 4.373389], [10.134585, 3.736106, 14.820116], [3.153149, -2.588841, 14.45258], [8.761426, 5.421036, 13.347502], [1.796417, 0.948723, 13.711145], [9.453483, -2.377116, 12.79549], [2.167999, 3.688133, 12.673922], [9.051347, 0.349703, 12.019722], [2.090174, 6.476341, 12.146512], [9.102883, 3.268665, 11.292009], [2.297046, -1.232954, 11.805426], [9.108592, 6.054919, 10.49724], [2.147016, 1.62242, 10.889148], [9.198873, -1.71158, 10.072989], [2.231047, 4.391783, 10.045386], [9.113685, 1.220805, 9.293228], [2.13382, 7.318579, 9.421823], [9.211041, 4.006948, 8.455283], [2.225633, -0.435895, 8.984265], [9.010067, 6.906655, 7.763594], [2.233725, 2.337588, 8.074599], [9.202146, -0.821306, 7.383187], [2.277214, 5.285649, 7.319501], [9.255533, 1.911855, 6.381412], [1.887492, 8.097991, 6.749417], [9.436506, 4.868174, 5.802745], [2.549379, 0.356222, 6.100948], [8.16618, 8.354846, 5.11077], [2.15453, 3.036778, 5.389519], [3.601622, 0.059779, 15.140769], [5.834138, 6.070487, 14.891995], [3.109715, 2.80632, 16.055808], [5.661248, -1.550953, 15.545132], [3.311139, 5.656171, 16.478849], [5.647126, 1.227918, 16.364389], [3.280132, -2.068206, 17.194806], [5.524624, 4.105969, 16.897819], [3.285659, 0.741328, 17.994732], [5.669528, -3.693309, 17.619782], [3.280475, 3.668023, 18.699468], [5.598024, -0.886054, 18.368064], [3.320189, -4.100374, 19.302797], [5.591214, 2.020911, 19.066024], [5.828473, 3.658061, 0.428957], [8.085136, 9.810236, 0.390198], [5.812269, 6.566148, 1.163239], [8.196062, 2.055565, 1.01691], [5.739535, 9.37035, 1.937279], [8.11899, 4.933349, 1.584676], [5.91892, 1.602753, 2.631278], [8.085538, 7.738562, 2.407511], [5.785257, 4.474721, 3.117878], [8.025167, 0.032397, 3.179472], [5.67872, 7.219903, 4.025157], [8.414956, 2.833599, 3.694758], [5.532986, -0.435846, 4.643316], [7.757093, 5.678868, 4.411663], [4.524553, 2.61941, 14.079926], [7.755547, -2.633912, 14.42879], [3.953255, 5.306022, 13.580366], [6.441284, 0.741283, 13.692355], [4.801088, -2.455234, 12.800563], [6.678656, 3.765615, 13.129423], [4.368675, 0.400841, 12.157478], [6.746902, 6.442141, 12.108085], [4.541175, 3.277376, 11.321201], [6.914416, -1.285309, 11.724543], [4.424398, 6.023653, 10.597724], [6.772974, 1.611214, 10.999615], [4.537405, -1.677359, 10.118525], [6.864215, 4.443973, 10.110433], [4.500212, 1.213845, 9.333745], [6.722639, 7.309248, 9.435073], [4.582822, 4.015454, 8.483722], [6.867281, -0.440875, 8.992415], [4.377219, 6.888053, 7.789907], [6.858027, 2.355934, 8.138969], [4.553244, -0.832714, 7.407436], [6.913839, 5.276607, 7.341868], [4.627922, 1.908479, 6.405331], [6.500946, 8.090891, 6.749753], [4.798562, 4.861718, 5.807867], [7.165129, 0.36093, 6.135232], [3.542203, 8.359772, 5.083772], [6.782389, 3.037668, 5.408125], [8.766332, 2.275089, 13.513595]]}}, {"cell": "clean (10-11) twin boundary", "k_mesh": [4, 6, 1], "energy_eV": -210366.14538684112, "stress_GPa": [[1.9174, 0.0083, -0.1148], [0.0083, -0.379, 0.297], [-0.1148, 0.297, -0.4918]], "total_site_moment_bohr_magnetons": 0.0, "start_made_by": "relaxation in the learned potential PET-MAD", "start_angstrom": {"symbols": ["Ti", "Ti", "Ti", "Ti", "Ti", "Ti", "Ti", "Ti", "Ti", "Ti", "Ti", "Ti", "Ti", "Ti", "Ti", "Ti", "Ti", "Ti", "Ti", "Ti", "Ti", "Ti", "Ti", "Ti", "Ti", "Ti", "Ti", "Ti", "Ti", "Ti", "Ti", "Ti", "Ti", "Ti", "Ti", "Ti", "Ti", "Ti", "Ti", "Ti", "Ti", "Ti", "Ti", "Ti", "Ti", "Ti", "Ti", "Ti", "Ti", "Ti", "Ti", "Ti", "Ti", "Ti", "Ti", "Ti", "Ti", "Ti", "Ti", "Ti", "Ti", "Ti", "Ti", "Ti", "Ti", "Ti", "Ti", "Ti", "Ti", "Ti", "Ti", "Ti", "Ti", "Ti", "Ti", "Ti", "Ti", "Ti", "Ti", "Ti", "Ti", "Ti", "Ti", "Ti"], "cell": [[8.8053, -0.0, 0.0], [-1.46755, 5.287906, 0.0], [-0.073378, 0.969449, 31.313173]], "positions": [[3.486124, 5.436102, 23.640529], [3.490704, 1.723911, 25.576501], [2.013436, 4.234139, 25.853377], [0.542851, 2.951038, 27.968863], [3.483304, 5.728514, 27.950425], [2.016021, 4.259084, 30.094539], [0.551189, 1.717879, 30.318815], [3.560421, 4.540173, 1.024664], [2.095589, 1.998968, 1.24894], [0.628306, 0.529538, 3.393053], [3.568759, 3.307015, 3.374616], [2.098174, 2.023913, 5.490102], [3.556006, 4.534141, 5.766978], [0.625486, 0.82195, 7.702949], [2.029194, 2.969499, 23.308551], [0.556047, 1.35005, 21.420337], [3.504996, 4.187497, 21.060325], [2.030999, 2.549173, 19.199311], [2.048123, 5.394744, 18.825165], [3.50841, 3.748591, 16.974285], [2.059592, 1.309107, 16.595718], [2.052018, 4.948945, 14.74776], [0.6032, 2.509461, 14.369194], [2.063487, 0.863308, 12.518314], [2.080611, 3.708879, 12.144168], [0.606614, 2.070555, 10.283154], [3.555563, 4.908002, 9.923141], [2.082416, 3.288553, 8.034928], [6.421224, 5.436102, 23.640529], [6.425804, 1.723911, 25.576501], [4.948536, 4.234139, 25.853377], [3.477951, 2.951038, 27.968863], [6.418404, 5.728514, 27.950425], [4.951121, 4.259084, 30.094539], [3.486289, 1.717879, 30.318815], [6.495521, 4.540173, 1.024664], [5.030689, 1.998968, 1.24894], [3.563406, 0.529538, 3.393053], [6.503859, 3.307015, 3.374616], [5.033274, 2.023913, 5.490102], [6.491106, 4.534141, 5.766978], [3.560586, 0.82195, 7.702949], [4.964294, 2.969499, 23.308551], [3.491147, 1.35005, 21.420337], [6.440096, 4.187497, 21.060325], [4.966099, 2.549173, 19.199311], [4.983223, 5.394744, 18.825165], [6.44351, 3.748591, 16.974285], [4.994692, 1.309107, 16.595718], [4.987118, 4.948945, 14.74776], [3.5383, 2.509461, 14.369194], [4.998587, 0.863308, 12.518314], [5.015711, 3.708879, 12.144168], [3.541714, 2.070555, 10.283154], [6.490663, 4.908002, 9.923141], [5.017516, 3.288553, 8.034928], [0.551024, 5.436102, 23.640529], [0.555604, 1.723911, 25.576501], [-0.921664, 4.234139, 25.853377], [6.413051, 2.951038, 27.968863], [0.548204, 5.728514, 27.950425], [-0.919079, 4.259084, 30.094539], [6.421389, 1.717879, 30.318815], [0.625321, 4.540173, 1.024664], [7.965789, 1.998968, 1.24894], [6.498506, 0.529538, 3.393053], [0.633659, 3.307015, 3.374616], [7.968374, 2.023913, 5.490102], [0.620906, 4.534141, 5.766978], [6.495686, 0.82195, 7.702949], [7.899394, 2.969499, 23.308551], [6.426247, 1.35005, 21.420337], [0.569896, 4.187497, 21.060325], [7.901199, 2.549173, 19.199311], [-0.886977, 5.394744, 18.825165], [0.57331, 3.748591, 16.974285], [7.929792, 1.309107, 16.595718], [-0.883082, 4.948945, 14.74776], [6.4734, 2.509461, 14.369194], [7.933687, 0.863308, 12.518314], [-0.854489, 3.708879, 12.144168], [6.476814, 2.070555, 10.283154], [0.620463, 4.908002, 9.923141], [-0.852684, 3.288553, 8.034928]]}, "relaxed_by_dft_angstrom": {"symbols": ["Ti", "Ti", "Ti", "Ti", "Ti", "Ti", "Ti", "Ti", "Ti", "Ti", "Ti", "Ti", "Ti", "Ti", "Ti", "Ti", "Ti", "Ti", "Ti", "Ti", "Ti", "Ti", "Ti", "Ti", "Ti", "Ti", "Ti", "Ti", "Ti", "Ti", "Ti", "Ti", "Ti", "Ti", "Ti", "Ti", "Ti", "Ti", "Ti", "Ti", "Ti", "Ti", "Ti", "Ti", "Ti", "Ti", "Ti", "Ti", "Ti", "Ti", "Ti", "Ti", "Ti", "Ti", "Ti", "Ti", "Ti", "Ti", "Ti", "Ti", "Ti", "Ti", "Ti", "Ti", "Ti", "Ti", "Ti", "Ti", "Ti", "Ti", "Ti", "Ti", "Ti", "Ti", "Ti", "Ti", "Ti", "Ti", "Ti", "Ti", "Ti", "Ti", "Ti", "Ti"], "cell": [[8.8053, 0.0, 0.0], [-1.46755, 5.287906, 0.0], [-0.073378, 0.969449, 31.313173]], "positions": [[3.495286, 5.414456, 23.63594], [3.494652, 1.707471, 25.536297], [2.023453, 4.215751, 25.852533], [0.554068, 2.956346, 27.962268], [3.489871, 5.748814, 27.931642], [2.02027, 4.261156, 30.074581], [0.552258, 1.728696, 30.354635], [3.559352, 4.529356, 0.988843], [2.09134, 1.996896, 1.268897], [0.621739, 0.509238, 3.411836], [3.557542, 3.301706, 3.381211], [2.088157, 2.042301, 5.490946], [3.552058, 4.550581, 5.807181], [0.616324, 0.843596, 7.707539], [2.031868, 2.946477, 23.2965], [0.565775, 1.336462, 21.414758], [3.506016, 4.17412, 21.056302], [2.039961, 2.541914, 19.194436], [2.046486, 5.387071, 18.822816], [3.515363, 3.746804, 16.9704], [2.055124, 1.305577, 16.597514], [2.056486, 4.952475, 14.745965], [0.596247, 2.511248, 14.373079], [2.065124, 0.870981, 12.520663], [2.071649, 3.716138, 12.149042], [0.605594, 2.083932, 10.287177], [3.545835, 4.92159, 9.92872], [2.079742, 3.311575, 8.046978], [6.430386, 5.414456, 23.63594], [6.429752, 1.707471, 25.536297], [4.958553, 4.215751, 25.852533], [3.489168, 2.956346, 27.962268], [6.424971, 5.748814, 27.931642], [4.95537, 4.261156, 30.074581], [3.487358, 1.728696, 30.354635], [6.494452, 4.529356, 0.988843], [5.02644, 1.996896, 1.268897], [3.556839, 0.509238, 3.411836], [6.492642, 3.301706, 3.381211], [5.023257, 2.042301, 5.490946], [6.487158, 4.550581, 5.807181], [3.551424, 0.843596, 7.707539], [4.966968, 2.946477, 23.2965], [3.500875, 1.336462, 21.414758], [6.441116, 4.17412, 21.056302], [4.975061, 2.541914, 19.194436], [4.981586, 5.387071, 18.822816], [6.450463, 3.746804, 16.9704], [4.990224, 1.305577, 16.597514], [4.991586, 4.952475, 14.745965], [3.531347, 2.511248, 14.373079], [5.000224, 0.870981, 12.520663], [5.006749, 3.716138, 12.149042], [3.540694, 2.083932, 10.287177], [6.480935, 4.92159, 9.92872], [5.014842, 3.311575, 8.046978], [0.560186, 5.414456, 23.63594], [0.559552, 1.707471, 25.536297], [-0.911647, 4.215751, 25.852533], [6.424268, 2.956346, 27.962268], [0.554771, 5.748814, 27.931642], [-0.91483, 4.261156, 30.074581], [6.422458, 1.728696, 30.354635], [0.624252, 4.529356, 0.988843], [7.96154, 1.996896, 1.268897], [6.491939, 0.509238, 3.411836], [0.622442, 3.301706, 3.381211], [7.958357, 2.042301, 5.490946], [0.616958, 4.550581, 5.807181], [6.486524, 0.843596, 7.707539], [7.902068, 2.946477, 23.2965], [6.435975, 1.336462, 21.414758], [0.570916, 4.17412, 21.056302], [7.910161, 2.541914, 19.194436], [-0.888614, 5.387071, 18.822816], [0.580263, 3.746804, 16.9704], [7.925324, 1.305577, 16.597514], [-0.878614, 4.952475, 14.745965], [6.466447, 2.511248, 14.373079], [7.935324, 0.870981, 12.520663], [-0.863451, 3.716138, 12.149042], [6.475794, 2.083932, 10.287177], [0.610735, 4.92159, 9.92872], [-0.855358, 3.311575, 8.046978]]}}, {"cell": "(10-11) twin boundary with one Ni", "site": "in place of one Ti, 0.1 Å from site 2, with like sites only 2.94 Å apart, 11 neighbours at 2.50–3.12 Å and the next at 4.00", "energy_from_the_grain_eV": -0.604, "k_mesh": [4, 6, 1], "energy_eV": -213707.6146903225, "stress_GPa": [[1.9156, -0.0434, -0.1061], [-0.0434, 0.4742, 0.3092], [-0.1061, 0.3092, 0.4882]], "total_site_moment_bohr_magnetons": 0.0, "start_made_by": "relaxation in the learned potential PET-MAD", "start_angstrom": {"symbols": ["Ti", "Ti", "Ti", "Ti", "Ti", "Ti", "Ti", "Ti", "Ti", "Ti", "Ti", "Ti", "Ti", "Ti", "Ti", "Ti", "Ti", "Ti", "Ti", "Ti", "Ti", "Ti", "Ti", "Ti", "Ti", "Ti", "Ti", "Ti", "Ti", "Ti", "Ti", "Ti", "Ti", "Ti", "Ti", "Ti", "Ti", "Ti", "Ti", "Ti", "Ti", "Ti", "Ti", "Ti", "Ti", "Ti", "Ti", "Ti", "Ti", "Ti", "Ti", "Ti", "Ti", "Ti", "Ti", "Ti", "Ti", "Ti", "Ti", "Ti", "Ti", "Ti", "Ti", "Ti", "Ti", "Ti", "Ni", "Ti", "Ti", "Ti", "Ti", "Ti", "Ti", "Ti", "Ti", "Ti", "Ti", "Ti", "Ti", "Ti", "Ti", "Ti", "Ti", "Ti"], "cell": [[8.8053, 0.0, 0.0], [-1.46755, 5.287906, 0.0], [-0.073378, 0.969449, 31.313173]], "positions": [[3.494628, 5.428688, 23.656607], [3.509505, 1.716154, 25.588362], [2.036403, 4.224109, 25.894975], [0.553288, 2.961323, 28.025382], [3.496644, 5.762112, 28.029293], [1.995416, 4.254641, 30.142362], [0.580189, 1.746597, 30.459037], [3.576714, 4.54854, 0.959721], [2.16093, 1.992309, 1.365577], [0.642035, 0.667258, 3.39547], [3.510121, 3.26089, 3.385779], [2.131899, 2.049243, 5.398293], [3.558356, 4.560697, 5.839952], [0.637328, 0.836635, 7.638472], [2.032461, 2.955918, 23.330589], [0.568156, 1.349371, 21.428679], [3.504459, 4.183611, 21.073346], [2.038521, 2.555025, 19.195407], [2.040918, 5.39559, 18.829678], [3.511487, 3.7586, 16.95998], [2.047612, 1.312186, 16.591061], [2.051413, 4.962002, 14.722952], [0.58455, 2.517047, 14.356976], [2.056421, 0.878766, 12.495116], [2.060293, 3.717758, 12.118799], [0.591841, 2.08243, 10.241296], [3.525839, 4.928787, 9.858969], [2.033053, 3.304503, 7.983384], [6.434942, 5.427483, 23.660515], [6.427912, 1.719394, 25.566497], [4.956175, 4.236618, 25.89054], [3.488765, 2.967723, 28.018279], [6.426035, 5.757958, 27.998226], [4.961072, 4.22978, 30.139696], [3.44002, 1.734604, 30.44814], [6.487771, 4.504533, 0.98133], [5.072096, 2.048548, 1.465287], [3.540178, 0.371733, 3.435041], [6.900967, 3.303567, 3.405116], [5.062295, 2.077713, 5.330562], [6.469738, 4.503272, 5.857571], [3.492121, 0.843753, 7.619094], [4.9652, 2.957232, 23.329011], [3.500751, 1.350549, 21.427918], [6.438256, 4.184647, 21.073868], [4.974417, 2.554678, 19.194821], [4.977319, 5.395902, 18.829681], [6.445668, 3.757255, 16.956638], [4.982477, 1.312853, 16.591568], [4.983266, 4.961437, 14.719399], [3.522715, 2.51689, 14.356158], [4.982554, 0.877006, 12.47741], [4.98742, 3.724783, 12.11076], [3.523825, 2.087707, 10.23028], [6.462659, 4.920773, 9.874418], [4.986917, 3.287892, 8.002408], [0.563144, 5.428756, 23.671727], [0.555291, 1.71839, 25.585561], [-0.913553, 4.228577, 25.888887], [6.426551, 2.969328, 27.987566], [0.565113, 5.757968, 27.967971], [-0.884027, 4.277902, 30.122596], [6.45754, 1.740454, 30.383734], [0.578941, 4.461001, 1.191866], [7.923632, 1.969833, 1.29765], [6.524015, 0.337449, 3.429498], [0.710422, 3.233686, 3.403051], [7.930401, 1.988428, 5.476142], [0.527373, 4.501972, 5.603193], [6.488091, 0.859416, 7.679076], [7.905859, 2.957051, 23.326064], [6.436361, 1.351481, 21.429001], [0.570294, 4.183768, 21.079273], [7.909291, 2.554464, 19.196543], [-0.893159, 5.39565, 18.828719], [0.577041, 3.757439, 16.960522], [7.916122, 1.312768, 16.590544], [-0.886754, 4.960194, 14.725255], [6.453627, 2.516265, 14.347223], [7.930985, 0.874974, 12.486538], [-0.873883, 3.718561, 12.119211], [6.465071, 2.082579, 10.263587], [0.602142, 4.924138, 9.904001], [-0.835474, 3.314282, 8.00722]]}, "relaxed_by_dft_angstrom": {"symbols": ["Ti", "Ti", "Ti", "Ti", "Ti", "Ti", "Ti", "Ti", "Ti", "Ti", "Ti", "Ti", "Ti", "Ti", "Ti", "Ti", "Ti", "Ti", "Ti", "Ti", "Ti", "Ti", "Ti", "Ti", "Ti", "Ti", "Ti", "Ti", "Ti", "Ti", "Ti", "Ti", "Ti", "Ti", "Ti", "Ti", "Ti", "Ti", "Ti", "Ti", "Ti", "Ti", "Ti", "Ti", "Ti", "Ti", "Ti", "Ti", "Ti", "Ti", "Ti", "Ti", "Ti", "Ti", "Ti", "Ti", "Ti", "Ti", "Ti", "Ti", "Ti", "Ti", "Ti", "Ti", "Ti", "Ti", "Ni", "Ti", "Ti", "Ti", "Ti", "Ti", "Ti", "Ti", "Ti", "Ti", "Ti", "Ti", "Ti", "Ti", "Ti", "Ti", "Ti", "Ti"], "cell": [[8.8053, 0.0, 0.0], [-1.46755, 5.287906, 0.0], [-0.073378, 0.969449, 31.313173]], "positions": [[3.496071, 5.416677, 23.655239], [3.510797, 1.711876, 25.57979], [2.041138, 4.217109, 25.895696], [0.564736, 2.944765, 28.030206], [3.495921, 5.752712, 28.039045], [1.987464, 4.250819, 30.136585], [0.584881, 1.740116, 30.463027], [3.59354, 4.535825, 0.960926], [2.161206, 2.009848, 1.374635], [0.64084, 0.751071, 3.398976], [3.568746, 3.276296, 3.379352], [2.151816, 2.062893, 5.388555], [3.578445, 4.572251, 5.835651], [0.641662, 0.86225, 7.620269], [2.035245, 2.942992, 23.327909], [0.569679, 1.337337, 21.427579], [3.507356, 4.173096, 21.071999], [2.038879, 2.54604, 19.196703], [2.042762, 5.388466, 18.832925], [3.509407, 3.752764, 16.963533], [2.050051, 1.306983, 16.590399], [2.054955, 4.961684, 14.721914], [0.585827, 2.518158, 14.364153], [2.058763, 0.884518, 12.504859], [2.057243, 3.71601, 12.116205], [0.588114, 2.0872, 10.23404], [3.53956, 4.937269, 9.852659], [2.035375, 3.312408, 8.00103], [6.441952, 5.417835, 23.662072], [6.429531, 1.711473, 25.562911], [4.960571, 4.224746, 25.894845], [3.490172, 2.953355, 28.013045], [6.418647, 5.755792, 28.000943], [4.962401, 4.219736, 30.137391], [3.441919, 1.722995, 30.439845], [6.464727, 4.497329, 0.981246], [5.063797, 2.005362, 1.396446], [3.543179, 0.378199, 3.42241], [6.836038, 3.322349, 3.393219], [5.05805, 2.060874, 5.371291], [6.454864, 4.522051, 5.843136], [3.488164, 0.833094, 7.624515], [4.969039, 2.949886, 23.328534], [3.504876, 1.339163, 21.430557], [6.4407, 4.17362, 21.075216], [4.977474, 2.54533, 19.197299], [4.980592, 5.386709, 18.830247], [6.447266, 3.752033, 16.955538], [4.982802, 1.308602, 16.595902], [4.985824, 4.962044, 14.728576], [3.528741, 2.517676, 14.359749], [4.977238, 0.877806, 12.475478], [4.991579, 3.728396, 12.125803], [3.534309, 2.10366, 10.232008], [6.453475, 4.924763, 9.878698], [4.99349, 3.280869, 7.991487], [0.565138, 5.415497, 23.674266], [0.560441, 1.717716, 25.583773], [-0.912734, 4.224487, 25.895937], [6.428794, 2.962682, 27.985362], [0.566767, 5.746204, 27.968561], [-0.88907, 4.271516, 30.102961], [6.449282, 1.731342, 30.368295], [0.593738, 4.475284, 1.218044], [7.910873, 1.96635, 1.280592], [6.507022, 0.415264, 3.411781], [0.587582, 3.259496, 3.402228], [7.897261, 2.007003, 5.492022], [0.55248, 4.49784, 5.58614], [6.502445, 0.8618, 7.706084], [7.909034, 2.947199, 23.32679], [6.438262, 1.339474, 21.432108], [0.573374, 4.172989, 21.080063], [7.909923, 2.545186, 19.199395], [-0.891447, 5.386634, 18.829404], [0.580202, 3.752844, 16.963594], [7.920558, 1.309501, 16.594119], [-0.890008, 4.958219, 14.725932], [6.454908, 2.512685, 14.343913], [7.938946, 0.882194, 12.484872], [-0.862935, 3.724924, 12.117922], [6.466667, 2.096342, 10.275218], [0.611386, 4.937621, 9.919622], [-0.836315, 3.340373, 8.026701]]}}, {"cell": "(10-11) twin boundary with one Ni", "site": "in place of one Ti, 0.1 Å from site 8, with like sites only 2.87 Å apart, 12 neighbours at 2.63–3.06 Å and the next at 4.12", "energy_from_the_grain_eV": -0.092, "k_mesh": [4, 6, 1], "energy_eV": -213707.11406752252, "stress_GPa": [[2.4738, -0.0405, 0.0658], [-0.0405, 0.4186, 0.3734], [0.0658, 0.3734, 0.2883]], "total_site_moment_bohr_magnetons": 0.0, "start_made_by": "relaxation in the learned potential PET-MAD", "start_angstrom": {"symbols": ["Ti", "Ti", "Ti", "Ti", "Ti", "Ti", "Ti", "Ti", "Ti", "Ti", "Ti", "Ti", "Ti", "Ti", "Ti", "Ti", "Ti", "Ti", "Ti", "Ti", "Ti", "Ti", "Ti", "Ti", "Ti", "Ti", "Ti", "Ti", "Ti", "Ti", "Ti", "Ti", "Ti", "Ti", "Ti", "Ti", "Ti", "Ti", "Ti", "Ti", "Ti", "Ti", "Ti", "Ti", "Ti", "Ni", "Ti", "Ti", "Ti", "Ti", "Ti", "Ti", "Ti", "Ti", "Ti", "Ti", "Ti", "Ti", "Ti", "Ti", "Ti", "Ti", "Ti", "Ti", "Ti", "Ti", "Ti", "Ti", "Ti", "Ti", "Ti", "Ti", "Ti", "Ti", "Ti", "Ti", "Ti", "Ti", "Ti", "Ti", "Ti", "Ti", "Ti", "Ti"], "cell": [[8.8053, 0.0, 0.0], [-1.46755, 5.287906, 0.0], [-0.073378, 0.969449, 31.313173]], "positions": [[3.475767, 5.394553, 23.562156], [3.464818, 1.697512, 25.484199], [1.999221, 4.206213, 25.80907], [0.522869, 2.956978, 27.926983], [3.465904, 5.744898, 27.903643], [1.999066, 4.253767, 30.055672], [0.538951, 1.7244, 30.334438], [3.548916, 4.519408, 0.98149], [2.083361, 1.988923, 1.261433], [0.622374, 0.498692, 3.418447], [3.550396, 3.290596, 3.388219], [2.090624, 2.033324, 5.512757], [3.557969, 4.543464, 5.823226], [0.624765, 0.838915, 7.740703], [1.995482, 2.963695, 23.219102], [0.541821, 1.357831, 21.364147], [3.612026, 4.044328, 20.924909], [1.997423, 2.633771, 19.162438], [2.178028, 5.645609, 18.85355], [3.533608, 3.739954, 17.141003], [2.080806, 1.339297, 16.606031], [2.120281, 4.959108, 14.819381], [0.630707, 2.534626, 14.406637], [2.106845, 0.870386, 12.58371], [2.104704, 3.718467, 12.203586], [0.631235, 2.081247, 10.334089], [3.564714, 4.917379, 9.974064], [2.094432, 3.307266, 8.07824], [6.382546, 5.412385, 23.578029], [6.397852, 1.693503, 25.509226], [4.929002, 4.206726, 25.826333], [3.458451, 2.950881, 27.931454], [6.405181, 5.74442, 27.907924], [4.935346, 4.254578, 30.056476], [3.470817, 1.722655, 30.33897], [6.484155, 4.519136, 0.980538], [5.019138, 1.988313, 1.263529], [3.555926, 0.498966, 3.416723], [6.486896, 3.291328, 3.387863], [5.024178, 2.03433, 5.508921], [6.493865, 4.542982, 5.824975], [3.560944, 0.837189, 7.740036], [4.945564, 2.921996, 23.291326], [3.509271, 1.287637, 21.441007], [6.399001, 4.21577, 20.982587], [5.050629, 2.574529, 19.174688], [4.976208, 5.360764, 18.846983], [6.495963, 3.736907, 17.065039], [5.069472, 1.305313, 16.705017], [5.024156, 4.941911, 14.836195], [3.582094, 2.519566, 14.456155], [5.033337, 0.872336, 12.575648], [5.033079, 3.715255, 12.21635], [3.567305, 2.083989, 10.328158], [6.491755, 4.919316, 9.971493], [5.028423, 3.308767, 8.071558], [0.503617, 5.420171, 23.597545], [0.518901, 1.711691, 25.486653], [-0.953316, 4.211253, 25.798027], [6.400823, 2.95601, 27.936087], [0.529766, 5.746081, 27.891239], [-0.930595, 4.254893, 30.059635], [6.407348, 1.724405, 30.341979], [0.612779, 4.520324, 0.985227], [7.95604, 1.988536, 1.264294], [6.491751, 0.498656, 3.417552], [0.616808, 3.290229, 3.38964], [7.960154, 2.034673, 5.512599], [0.623657, 4.542455, 5.826451], [6.494312, 0.838653, 7.738337], [7.856832, 2.942146, 23.217803], [6.284836, 1.332302, 21.305128], [0.554058, 4.197602, 21.007292], [7.837615, 2.552298, 19.169554], [-0.813041, 5.427827, 18.829439], [0.613468, 3.778311, 17.036189], [7.991757, 1.311956, 16.615062], [-0.84986, 4.950549, 14.789619], [6.496758, 2.502388, 14.4431], [7.964316, 0.872315, 12.573469], [-0.845498, 3.71916, 12.190836], [6.495536, 2.084828, 10.325803], [0.628754, 4.920487, 9.973504], [-0.840766, 3.30761, 8.07939]]}, "relaxed_by_dft_angstrom": {"symbols": ["Ti", "Ti", "Ti", "Ti", "Ti", "Ti", "Ti", "Ti", "Ti", "Ti", "Ti", "Ti", "Ti", "Ti", "Ti", "Ti", "Ti", "Ti", "Ti", "Ti", "Ti", "Ti", "Ti", "Ti", "Ti", "Ti", "Ti", "Ti", "Ti", "Ti", "Ti", "Ti", "Ti", "Ti", "Ti", "Ti", "Ti", "Ti", "Ti", "Ti", "Ti", "Ti", "Ti", "Ti", "Ti", "Ni", "Ti", "Ti", "Ti", "Ti", "Ti", "Ti", "Ti", "Ti", "Ti", "Ti", "Ti", "Ti", "Ti", "Ti", "Ti", "Ti", "Ti", "Ti", "Ti", "Ti", "Ti", "Ti", "Ti", "Ti", "Ti", "Ti", "Ti", "Ti", "Ti", "Ti", "Ti", "Ti", "Ti", "Ti", "Ti", "Ti", "Ti", "Ti"], "cell": [[8.8053, 0.0, 0.0], [-1.46755, 5.287906, 0.0], [-0.073378, 0.969449, 31.313173]], "positions": [[3.490377, 5.370597, 23.577565], [3.477101, 1.671282, 25.509277], [2.011607, 4.179982, 25.820982], [0.52554, 2.943828, 27.942685], [3.464054, 5.733324, 27.906149], [1.998367, 4.252278, 30.064118], [0.538235, 1.721447, 30.342072], [3.546299, 4.522144, 0.986999], [2.080457, 1.993881, 1.265241], [0.617177, 0.508392, 3.424341], [3.551784, 3.299548, 3.38872], [2.08741, 2.043888, 5.508605], [3.558229, 4.551287, 5.825138], [0.622793, 0.845386, 7.735062], [2.013845, 2.960859, 23.234817], [0.570762, 1.363685, 21.367738], [3.643748, 3.992378, 20.964349], [1.989359, 2.685227, 19.157858], [2.142318, 5.66289, 18.821553], [3.49754, 3.774288, 17.099198], [2.059608, 1.345539, 16.602531], [2.118737, 4.981067, 14.81885], [0.639227, 2.549745, 14.399129], [2.099324, 0.873138, 12.577117], [2.10424, 3.722722, 12.198412], [0.63055, 2.089909, 10.326228], [3.561167, 4.923932, 9.960364], [2.092066, 3.313522, 8.073023], [6.390509, 5.376329, 23.584918], [6.410427, 1.678044, 25.51694], [4.929249, 4.189776, 25.836552], [3.466287, 2.942375, 27.944393], [6.405648, 5.729041, 27.908976], [4.936091, 4.253147, 30.065146], [3.470472, 1.722538, 30.346558], [6.481518, 4.521227, 0.986627], [5.016322, 1.991656, 1.266972], [3.551355, 0.507535, 3.423515], [6.488097, 3.299265, 3.388718], [5.021673, 2.043813, 5.506564], [6.493227, 4.551017, 5.825621], [3.558966, 0.844743, 7.733235], [4.937005, 2.895521, 23.312402], [3.516314, 1.220372, 21.446868], [6.438374, 4.248266, 20.987526], [5.041867, 2.552654, 19.181232], [4.950385, 5.315102, 18.857509], [6.51397, 3.775222, 17.035512], [5.08953, 1.335243, 16.686514], [5.00899, 4.94089, 14.824982], [3.5743, 2.526413, 14.42685], [5.027648, 0.878137, 12.556051], [5.03501, 3.727796, 12.196145], [3.566854, 2.090314, 10.321452], [6.492755, 4.928217, 9.9647], [5.028806, 3.316205, 8.069066], [0.496084, 5.415751, 23.618003], [0.520902, 1.699542, 25.497477], [-0.949155, 4.20045, 25.80649], [6.406933, 2.940367, 27.94607], [0.531781, 5.736954, 27.886404], [-0.929744, 4.251518, 30.067001], [6.407803, 1.723973, 30.347773], [0.610117, 4.52386, 0.989681], [7.953168, 1.991323, 1.267444], [6.487827, 0.507292, 3.423565], [0.61683, 3.299144, 3.38966], [7.958038, 2.044559, 5.510649], [0.623032, 4.551682, 5.82583], [6.493316, 0.848274, 7.732826], [7.880358, 2.911701, 23.245681], [6.298857, 1.323558, 21.320886], [0.518469, 4.171537, 21.038003], [7.814154, 2.528925, 19.148553], [-0.798323, 5.436994, 18.841912], [0.600329, 3.795178, 17.026296], [7.984883, 1.319704, 16.573184], [-0.84692, 4.963262, 14.770246], [6.496141, 2.50386, 14.419001], [7.968525, 0.879765, 12.571732], [-0.846676, 3.724131, 12.177944], [6.492525, 2.088327, 10.32164], [0.6318, 4.929613, 9.965148], [-0.840146, 3.315596, 8.079215]]}}, {"cell": "(10-11) twin boundary with one Ni", "site": "in place of one Ti, 0.6 Å from site 4, with like sites only 2.94 Å apart, 10 neighbours at 2.42–3.16 Å and the next at 3.53", "energy_from_the_grain_eV": -0.042, "k_mesh": [4, 6, 1], "energy_eV": -213707.06139141278, "stress_GPa": [[2.0947, 0.1199, -0.1151], [0.1199, 0.2875, 0.4182], [-0.1151, 0.4182, 0.3416]], "total_site_moment_bohr_magnetons": 0.0, "start_made_by": "relaxation in the learned potential PET-MAD", "start_angstrom": {"symbols": ["Ti", "Ti", "Ti", "Ti", "Ti", "Ti", "Ti", "Ti", "Ti", "Ti", "Ti", "Ti", "Ti", "Ti", "Ti", "Ti", "Ti", "Ti", "Ti", "Ti", "Ti", "Ti", "Ti", "Ti", "Ti", "Ti", "Ti", "Ti", "Ti", "Ni", "Ti", "Ti", "Ti", "Ti", "Ti", "Ti", "Ti", "Ti", "Ti", "Ti", "Ti", "Ti", "Ti", "Ti", "Ti", "Ti", "Ti", "Ti", "Ti", "Ti", "Ti", "Ti", "Ti", "Ti", "Ti", "Ti", "Ti", "Ti", "Ti", "Ti", "Ti", "Ti", "Ti", "Ti", "Ti", "Ti", "Ti", "Ti", "Ti", "Ti", "Ti", "Ti", "Ti", "Ti", "Ti", "Ti", "Ti", "Ti", "Ti", "Ti", "Ti", "Ti", "Ti", "Ti"], "cell": [[8.8053, 0.0, 0.0], [-1.46755, 5.287906, 0.0], [-0.073378, 0.969449, 31.313173]], "positions": [[3.461301, 5.421536, 23.690561], [3.715951, 1.70279, 25.652796], [2.055401, 4.121424, 25.908929], [0.469842, 2.992942, 27.997639], [3.412563, 5.724629, 27.977612], [2.00792, 4.199763, 30.036698], [0.55621, 1.664324, 30.360285], [3.602676, 4.490181, 0.937344], [2.085262, 1.97543, 1.260872], [0.623259, 0.474506, 3.397512], [3.559802, 3.27452, 3.360944], [2.093773, 2.013036, 5.482941], [3.542785, 4.530136, 5.796364], [0.61351, 0.831485, 7.71283], [2.003138, 2.984992, 23.328434], [0.563227, 1.364648, 21.474907], [3.49733, 4.220274, 21.103945], [2.032315, 2.573585, 19.246473], [2.036442, 5.420815, 18.869801], [3.511675, 3.769701, 17.013998], [2.054306, 1.326119, 16.639053], [2.053261, 4.966072, 14.777563], [0.593557, 2.522231, 14.404891], [2.063222, 0.876175, 12.542846], [2.070034, 3.719581, 12.172582], [0.605687, 2.081314, 10.301648], [3.546126, 4.91624, 9.943509], [2.082192, 3.299034, 8.04917], [6.443394, 5.451389, 23.665383], [6.417722, 1.98694, 24.943324], [4.965493, 4.596779, 25.885008], [3.612524, 2.971051, 27.983807], [6.552143, 5.48049, 27.971436], [4.942128, 4.214816, 30.052927], [3.473832, 1.684329, 30.404783], [6.476789, 4.482816, 0.932488], [5.054287, 1.959723, 1.232881], [3.562295, 0.4777, 3.375831], [6.49498, 3.269924, 3.347464], [5.017279, 2.024858, 5.480765], [6.493343, 4.527065, 5.792706], [3.554514, 0.830132, 7.716166], [4.956135, 3.06946, 23.35676], [3.498561, 1.38165, 21.477524], [6.419581, 4.209836, 21.094647], [4.966079, 2.567569, 19.243946], [4.977466, 5.421434, 18.870692], [6.446571, 3.767431, 17.022421], [4.985787, 1.326586, 16.636655], [4.990064, 4.966338, 14.780968], [3.528387, 2.523146, 14.405212], [5.000158, 0.877339, 12.544743], [5.006347, 3.718838, 12.174792], [3.540042, 2.081359, 10.301955], [6.478465, 4.917503, 9.943675], [5.015994, 3.300516, 8.04774], [0.575409, 5.476194, 23.771026], [0.387876, 1.656982, 25.668044], [-0.8727, 4.20358, 25.877221], [6.442939, 2.583063, 27.407209], [0.584428, 5.853463, 27.827871], [-0.840739, 4.204088, 30.071678], [6.439987, 1.757953, 30.207747], [0.613119, 4.489422, 1.00738], [7.948557, 1.939008, 1.238678], [6.498962, 0.477352, 3.416459], [0.614715, 3.263783, 3.388595], [7.962263, 2.020238, 5.490624], [0.622246, 4.525348, 5.816093], [6.486359, 0.829156, 7.704461], [7.909312, 3.019783, 23.272324], [6.418717, 1.373325, 21.494442], [0.582546, 4.218532, 21.134907], [7.910687, 2.571922, 19.264529], [-0.886072, 5.419804, 18.864806], [0.576279, 3.766509, 17.010127], [7.921837, 1.326468, 16.645669], [-0.88191, 4.966532, 14.780742], [6.465725, 2.523184, 14.410528], [7.932335, 0.877052, 12.543783], [-0.865968, 3.7194, 12.172935], [6.473365, 2.0819, 10.296357], [0.610347, 4.915869, 9.941496], [-0.859209, 3.299437, 8.053399]]}, "relaxed_by_dft_angstrom": {"symbols": ["Ti", "Ti", "Ti", "Ti", "Ti", "Ti", "Ti", "Ti", "Ti", "Ti", "Ti", "Ti", "Ti", "Ti", "Ti", "Ti", "Ti", "Ti", "Ti", "Ti", "Ti", "Ti", "Ti", "Ti", "Ti", "Ti", "Ti", "Ti", "Ti", "Ni", "Ti", "Ti", "Ti", "Ti", "Ti", "Ti", "Ti", "Ti", "Ti", "Ti", "Ti", "Ti", "Ti", "Ti", "Ti", "Ti", "Ti", "Ti", "Ti", "Ti", "Ti", "Ti", "Ti", "Ti", "Ti", "Ti", "Ti", "Ti", "Ti", "Ti", "Ti", "Ti", "Ti", "Ti", "Ti", "Ti", "Ti", "Ti", "Ti", "Ti", "Ti", "Ti", "Ti", "Ti", "Ti", "Ti", "Ti", "Ti", "Ti", "Ti", "Ti", "Ti", "Ti", "Ti"], "cell": [[8.8053, 0.0, 0.0], [-1.46755, 5.287906, 0.0], [-0.073378, 0.969449, 31.313173]], "positions": [[3.480938, 5.43006, 23.685026], [3.705691, 1.653723, 25.692735], [2.051987, 4.06492, 25.879558], [0.502831, 2.976233, 28.001072], [3.397377, 5.677947, 27.9915], [2.004496, 4.210675, 30.045924], [0.555576, 1.660062, 30.33147], [3.606843, 4.511973, 0.943296], [2.071662, 2.003388, 1.25272], [0.621009, 0.490095, 3.394818], [3.558996, 3.29212, 3.359371], [2.086584, 2.032949, 5.477227], [3.538713, 4.545463, 5.795832], [0.605146, 0.842713, 7.708161], [2.003676, 2.979169, 23.328666], [0.570489, 1.341333, 21.457301], [3.513294, 4.216036, 21.102863], [2.037761, 2.567952, 19.248272], [2.031454, 5.406482, 18.876451], [3.516614, 3.772582, 17.014498], [2.059076, 1.322708, 16.641147], [2.05091, 4.9694, 14.773497], [0.591013, 2.523924, 14.398885], [2.060692, 0.882443, 12.536282], [2.067946, 3.726764, 12.170431], [0.601144, 2.092177, 10.298522], [3.539156, 4.927051, 9.940304], [2.076288, 3.310244, 8.044208], [6.466287, 5.42278, 23.666123], [6.445122, 1.970786, 24.968946], [4.93798, 4.588445, 25.90457], [3.603174, 2.950175, 27.981796], [6.549596, 5.420715, 27.975266], [4.927113, 4.269313, 30.039273], [3.472516, 1.6992, 30.38681], [6.472058, 4.490049, 0.910821], [5.036953, 1.982379, 1.216375], [3.554875, 0.494138, 3.369741], [6.484123, 3.293578, 3.337213], [5.00946, 2.040101, 5.479953], [6.48605, 4.540068, 5.786769], [3.550256, 0.843284, 7.713476], [4.94224, 3.070942, 23.416074], [3.515568, 1.372147, 21.47137], [6.417261, 4.19649, 21.096757], [4.971126, 2.554073, 19.230688], [4.984858, 5.40893, 18.883727], [6.446138, 3.76716, 17.017435], [4.98689, 1.32305, 16.62814], [4.990199, 4.966931, 14.772182], [3.522693, 2.524865, 14.40586], [4.997786, 0.885142, 12.542119], [5.001889, 3.725227, 12.168199], [3.533962, 2.091371, 10.298475], [6.476061, 4.928146, 9.94153], [5.010784, 3.315683, 8.046946], [0.585794, 5.490287, 23.771116], [0.428459, 1.614535, 25.716185], [-0.849926, 4.162651, 25.875879], [6.441385, 2.536691, 27.442525], [0.588992, 5.778733, 27.867867], [-0.821931, 4.214314, 30.068653], [6.41239, 1.807579, 30.207784], [0.606899, 4.515496, 1.004581], [7.955392, 1.956683, 1.248665], [6.485366, 0.499138, 3.422983], [0.611844, 3.28165, 3.379659], [7.959227, 2.034623, 5.481571], [0.616965, 4.544696, 5.809636], [6.482479, 0.841756, 7.698191], [7.944371, 2.996855, 23.299243], [6.430793, 1.357033, 21.48869], [0.587364, 4.2076, 21.143996], [7.92156, 2.568453, 19.256683], [-0.881189, 5.408513, 18.860728], [0.580377, 3.761195, 17.00129], [7.91589, 1.322046, 16.643785], [-0.880909, 4.971595, 14.779249], [6.466331, 2.526011, 14.408908], [7.928015, 0.883865, 12.539294], [-0.871561, 3.726114, 12.171366], [6.469736, 2.091184, 10.291051], [0.605099, 4.925941, 9.935365], [-0.865049, 3.312858, 8.046361]]}}, {"cell": "clean Σ7(0001) twist boundary", "k_mesh": [5, 5, 1], "energy_eV": -210364.32520815844, "stress_GPa": [[0.4088, 0.0046, 0.0438], [0.0046, 0.4026, -0.0083], [0.0438, -0.0083, -0.0734]], "total_site_moment_bohr_magnetons": 0.0, "start_made_by": "relaxation in the learned potential PET-MAD", "start_angstrom": {"symbols": ["Ti", "Ti", "Ti", "Ti", "Ti", "Ti", "Ti", "Ti", "Ti", "Ti", "Ti", "Ti", "Ti", "Ti", "Ti", "Ti", "Ti", "Ti", "Ti", "Ti", "Ti", "Ti", "Ti", "Ti", "Ti", "Ti", "Ti", "Ti", "Ti", "Ti", "Ti", "Ti", "Ti", "Ti", "Ti", "Ti", "Ti", "Ti", "Ti", "Ti", "Ti", "Ti", "Ti", "Ti", "Ti", "Ti", "Ti", "Ti", "Ti", "Ti", "Ti", "Ti", "Ti", "Ti", "Ti", "Ti", "Ti", "Ti", "Ti", "Ti", "Ti", "Ti", "Ti", "Ti", "Ti", "Ti", "Ti", "Ti", "Ti", "Ti", "Ti", "Ti", "Ti", "Ti", "Ti", "Ti", "Ti", "Ti", "Ti", "Ti", "Ti", "Ti", "Ti", "Ti"], "cell": [[7.33775, 2.541871, 0.0], [1.46755, 7.625613, 0.0], [-0.807153, 4.109358, 27.962689]], "positions": [[0.026623, 4.550749, 22.176398], [5.825414, 6.242931, 24.492771], [1.443164, 7.153359, 22.154396], [-0.039264, 6.23098, 24.472934], [2.839313, 9.519885, 22.172895], [1.373653, 8.772107, 24.494245], [2.772875, 4.527202, 22.146873], [2.87773, 11.276286, 24.491378], [4.385766, 6.988224, 22.151148], [2.867953, 6.221687, 24.470263], [5.801226, 9.612466, 22.259482], [4.328165, 8.735731, 24.47146], [7.204472, 12.22364, 22.175711], [5.783534, 11.327519, 24.471704], [-0.05712, 4.52746, 26.816563], [8.087363, 9.731562, 1.180415], [1.414667, 7.071048, 26.822029], [0.752149, 2.10999, 1.174958], [2.874695, 9.606024, 26.821847], [2.220345, 4.650887, 1.187647], [4.339095, 12.153985, 26.8162], [3.68633, 7.198532, 1.180938], [4.343913, 7.060491, 26.81604], [3.691148, 2.105037, 1.180778], [5.809898, 9.608135, 26.809331], [5.155548, 4.652999, 1.175131], [7.278094, 12.149033, 26.82202], [6.615577, 7.187975, 1.174949], [2.20483, 8.016091, 3.504207], [8.003621, 9.708273, 5.82058], [2.246709, 2.931503, 3.525274], [0.825771, 2.035382, 5.821267], [3.702078, 5.523291, 3.525518], [2.229017, 4.646557, 5.737496], [5.16229, 8.037336, 3.526715], [3.644477, 7.270799, 5.84583], [5.152513, 2.982736, 3.5056], [5.257368, 9.73182, 5.850105], [6.65659, 5.486916, 3.502733], [5.19093, 4.739137, 5.824083], [8.069507, 8.028043, 3.524044], [6.587079, 7.105664, 5.842582], [1.187914, 5.883676, 19.805427], [6.852117, 8.249996, 17.506863], [4.00826, 4.930708, 19.802612], [2.271343, 4.645324, 17.484077], [0.864103, 8.848567, 19.831449], [6.462654, 11.196822, 17.506618], [3.422934, 7.851151, 19.801925], [1.804136, 7.528878, 17.486944], [6.150036, 6.64869, 19.827175], [4.536603, 6.490963, 17.485551], [3.073543, 10.793614, 19.823926], [-0.062819, 2.831692, 17.508059], [5.809677, 9.610839, 19.71884], [4.107738, 9.386911, 17.505388], [1.18703, 5.976793, 15.156475], [6.843214, 8.282229, 12.840503], [3.912207, 4.888755, 15.156302], [2.230226, 4.648986, 12.827987], [8.110665, 11.428146, 15.162122], [6.428339, 11.178031, 12.840684], [3.492051, 7.798444, 15.161759], [1.814521, 7.558761, 12.834696], [6.215722, 6.700261, 15.162282], [4.538192, 6.460579, 12.835219], [1.601905, 3.080992, 15.156294], [-0.080422, 2.830876, 12.834856], [5.800017, 9.610037, 15.168991], [4.118037, 9.370268, 12.840676], [1.178126, 6.009026, 10.490115], [6.842329, 8.375347, 8.191551], [3.922505, 4.872112, 10.49159], [2.220566, 4.648183, 8.278138], [8.093062, 11.42733, 10.488919], [4.9567, 3.465408, 8.173052], [3.493641, 7.768059, 10.511427], [1.880207, 7.610332, 8.169803], [6.226108, 6.730145, 10.510034], [4.607309, 6.407872, 8.195053], [1.567589, 3.0622, 10.49036], [7.16614, 5.410455, 8.165529], [5.7589, 9.613698, 10.512901], [4.021983, 9.328314, 8.194366]]}, "relaxed_by_dft_angstrom": {"symbols": ["Ti", "Ti", "Ti", "Ti", "Ti", "Ti", "Ti", "Ti", "Ti", "Ti", "Ti", "Ti", "Ti", "Ti", "Ti", "Ti", "Ti", "Ti", "Ti", "Ti", "Ti", "Ti", "Ti", "Ti", "Ti", "Ti", "Ti", "Ti", "Ti", "Ti", "Ti", "Ti", "Ti", "Ti", "Ti", "Ti", "Ti", "Ti", "Ti", "Ti", "Ti", "Ti", "Ti", "Ti", "Ti", "Ti", "Ti", "Ti", "Ti", "Ti", "Ti", "Ti", "Ti", "Ti", "Ti", "Ti", "Ti", "Ti", "Ti", "Ti", "Ti", "Ti", "Ti", "Ti", "Ti", "Ti", "Ti", "Ti", "Ti", "Ti", "Ti", "Ti", "Ti", "Ti", "Ti", "Ti", "Ti", "Ti", "Ti", "Ti", "Ti", "Ti", "Ti", "Ti"], "cell": [[7.33775, 2.541871, 0.0], [1.46755, 7.625613, 0.0], [-0.807153, 4.109358, 27.962689]], "positions": [[0.007538, 4.531087, 22.194856], [5.830472, 6.239214, 24.503041], [1.451933, 7.139139, 22.212168], [-0.025719, 6.205534, 24.46635], [2.840224, 9.545436, 22.193443], [1.378052, 8.770845, 24.504069], [2.784829, 4.533236, 22.210653], [2.882158, 11.272352, 24.502992], [4.376082, 6.989799, 22.211891], [2.869798, 6.218972, 24.490351], [5.806058, 9.609981, 22.290383], [4.308313, 8.737464, 24.465899], [7.233891, 12.211301, 22.194242], [5.804477, 11.345759, 24.466899], [-0.050602, 4.526741, 26.825124], [8.080845, 9.732282, 1.171854], [1.408092, 7.073894, 26.839852], [0.749481, 2.105907, 1.159146], [2.868053, 9.599207, 26.83786], [2.221505, 4.652288, 1.194995], [4.342495, 12.149384, 26.834923], [3.684075, 7.195319, 1.170644], [4.346168, 7.063703, 26.826334], [3.687748, 2.109639, 1.162055], [5.808738, 9.606734, 26.801983], [5.16219, 4.659815, 1.159118], [7.280762, 12.153115, 26.837832], [6.622151, 7.185128, 1.157126], [2.199771, 8.019809, 3.493937], [8.022705, 9.727936, 5.802122], [2.225766, 2.913264, 3.530079], [0.796352, 2.047722, 5.802736], [3.72193, 5.521559, 3.531079], [2.224185, 4.649041, 5.706595], [5.160445, 8.040051, 3.506627], [3.654161, 7.269223, 5.785087], [5.148085, 2.986671, 3.493986], [5.245414, 9.725786, 5.786325], [6.652191, 5.488178, 3.492909], [5.190019, 4.713587, 5.803535], [8.055962, 8.053489, 3.530628], [6.578311, 7.119883, 5.78481], [1.196551, 5.907739, 19.784879], [6.871194, 8.244237, 17.512423], [3.976363, 4.930169, 19.78408], [2.26679, 4.645786, 17.474254], [0.855242, 8.858607, 19.767669], [6.449977, 11.221532, 17.511423], [3.433357, 7.825809, 19.783466], [1.798564, 7.526868, 17.47533], [6.159613, 6.646559, 19.766432], [4.530526, 6.489388, 17.475281], [3.060123, 10.783664, 19.766154], [-0.06554, 2.829856, 17.487971], [5.804268, 9.610326, 19.68794], [4.085717, 9.368309, 17.511972], [1.190667, 5.967999, 15.140462], [6.839576, 8.291023, 12.856516], [3.911244, 4.893536, 15.140491], [2.229669, 4.650717, 12.820639], [8.1058, 11.425136, 15.143399], [6.421177, 11.177827, 12.858508], [3.485732, 7.800195, 15.153199], [1.815423, 7.554941, 12.844989], [6.21482, 6.704081, 15.151989], [4.544511, 6.458828, 12.843779], [1.609066, 3.081195, 15.13847], [-0.075557, 2.833887, 12.853579], [5.800575, 9.608305, 15.176339], [4.118999, 9.365486, 12.856487], [1.159049, 6.014785, 10.484555], [6.833692, 8.351283, 8.212099], [3.944527, 4.890713, 10.485006], [2.225975, 4.648697, 8.309038], [8.095783, 11.429166, 10.509007], [4.970121, 3.475358, 8.230824], [3.499718, 7.769634, 10.521697], [1.87063, 7.612464, 8.230546], [6.23168, 6.732154, 10.521648], [4.596886, 6.433213, 8.213512], [1.580266, 3.03749, 10.485555], [7.175001, 5.400415, 8.229309], [5.763454, 9.613237, 10.522724], [4.05388, 9.328853, 8.212898]]}}, {"cell": "Σ7(0001) twist boundary with one Ni", "site": "in place of one Ti, 0.3 Å from site 3, with like sites only 2.95 Å apart, 12 neighbours at 2.43–3.31 Å and the next at 3.69", "energy_from_the_grain_eV": -0.331, "k_mesh": [5, 5, 1], "energy_eV": -213705.5387522566, "stress_GPa": [[0.9274, 0.0879, 0.1112], [0.0879, 1.1036, 0.1648], [0.1112, 0.1648, 0.6834]], "total_site_moment_bohr_magnetons": 0.0, "start_made_by": "relaxation in the learned potential PET-MAD", "start_angstrom": {"symbols": ["Ti", "Ti", "Ti", "Ti", "Ti", "Ti", "Ti", "Ti", "Ti", "Ti", "Ti", "Ti", "Ti", "Ti", "Ti", "Ti", "Ti", "Ti", "Ti", "Ti", "Ti", "Ti", "Ti", "Ti", "Ti", "Ti", "Ti", "Ti", "Ti", "Ti", "Ti", "Ti", "Ti", "Ti", "Ti", "Ti", "Ti", "Ti", "Ti", "Ti", "Ti", "Ti", "Ti", "Ti", "Ti", "Ti", "Ti", "Ti", "Ti", "Ti", "Ti", "Ti", "Ti", "Ti", "Ti", "Ti", "Ti", "Ti", "Ti", "Ti", "Ti", "Ti", "Ti", "Ti", "Ti", "Ti", "Ti", "Ti", "Ti", "Ti", "Ti", "Ni", "Ti", "Ti", "Ti", "Ti", "Ti", "Ti", "Ti", "Ti", "Ti", "Ti", "Ti", "Ti"], "cell": [[7.33775, 2.541871, 0.0], [1.46755, 7.625613, 0.0], [-0.807153, 4.109358, 27.962689]], "positions": [[0.005834, 4.590278, 22.214451], [5.844129, 6.29934, 24.525421], [1.45788, 7.171809, 22.206429], [-0.02543, 6.279954, 24.483954], [2.851356, 9.58386, 22.210372], [1.388335, 8.836144, 24.512494], [2.779954, 4.591507, 22.192091], [2.897515, 11.34367, 24.511469], [4.395071, 7.048112, 22.251246], [2.876233, 6.285493, 24.504262], [5.816842, 9.679406, 22.296058], [4.322277, 8.810203, 24.482815], [7.260898, 12.260825, 22.179088], [5.813937, 11.424494, 24.47591], [-0.033806, 4.614283, 26.847745], [8.107679, 9.829459, 1.194154], [1.424249, 7.15725, 26.85794], [0.744655, 2.211601, 1.178059], [2.874743, 9.688833, 26.856456], [2.230614, 4.761104, 1.211806], [4.361809, 12.235397, 26.856883], [3.708633, 7.316267, 1.201875], [4.362527, 7.156032, 26.849466], [3.712367, 2.209823, 1.181912], [5.818808, 9.701147, 26.829247], [5.181554, 4.775028, 1.189575], [7.289629, 12.233287, 26.858318], [6.643338, 7.294139, 1.22573], [2.219824, 8.156012, 3.530144], [8.054206, 9.891883, 5.788332], [2.249475, 3.017253, 3.519775], [0.846499, 2.207203, 5.8132], [3.725679, 5.627306, 3.526689], [2.264173, 4.753797, 5.687286], [5.209705, 8.132986, 3.586469], [3.652334, 7.337982, 5.812891], [5.182343, 3.123203, 3.504854], [5.211269, 9.867006, 5.732777], [6.680332, 5.656785, 3.579318], [5.221188, 4.857934, 5.83803], [8.049922, 8.183083, 3.606295], [6.601862, 7.33575, 6.194479], [1.195836, 5.862597, 19.78833], [6.858139, 8.164425, 17.49843], [3.982427, 4.857394, 19.754082], [2.252795, 4.570698, 17.458091], [0.825484, 8.799749, 19.735364], [6.430546, 11.130472, 17.489146], [3.415875, 7.756425, 19.787984], [1.789524, 7.449647, 17.457347], [6.157763, 6.581501, 19.792469], [4.52359, 6.414732, 17.471013], [3.053886, 10.730765, 19.747514], [-0.083311, 2.757225, 17.47388], [5.791043, 9.532617, 19.68074], [4.06344, 9.287742, 17.504523], [1.16757, 5.875878, 15.125484], [6.822206, 8.164573, 12.785388], [3.899298, 4.803179, 15.116773], [2.222095, 4.549334, 12.798992], [8.095632, 11.335055, 15.11529], [6.384217, 11.052642, 12.836624], [3.469467, 7.693849, 15.133336], [1.780873, 7.432404, 12.823793], [6.200138, 6.608816, 15.124065], [4.546768, 6.334673, 12.801592], [1.594439, 2.986057, 15.11914], [-0.096074, 2.730005, 12.813606], [5.78434, 9.509262, 15.159318], [4.104506, 9.242948, 12.842588], [1.123648, 5.818693, 10.453882], [6.965241, 8.543423, 8.314087], [3.9143, 4.760476, 10.449475], [2.170993, 4.484745, 8.261496], [8.049201, 11.317871, 10.500563], [4.96432, 3.393022, 8.207758], [3.43709, 7.647259, 10.524164], [1.835293, 7.478333, 8.258256], [6.237273, 6.671594, 10.413396], [4.53681, 6.35921, 8.205776], [1.610382, 2.881441, 10.47258], [7.198281, 5.239973, 8.262393], [5.76562, 9.443783, 10.495966], [4.14144, 9.153168, 8.194447]]}, "relaxed_by_dft_angstrom": {"symbols": ["Ti", "Ti", "Ti", "Ti", "Ti", "Ti", "Ti", "Ti", "Ti", "Ti", "Ti", "Ti", "Ti", "Ti", "Ti", "Ti", "Ti", "Ti", "Ti", "Ti", "Ti", "Ti", "Ti", "Ti", "Ti", "Ti", "Ti", "Ti", "Ti", "Ti", "Ti", "Ti", "Ti", "Ti", "Ti", "Ti", "Ti", "Ti", "Ti", "Ti", "Ti", "Ti", "Ti", "Ti", "Ti", "Ti", "Ti", "Ti", "Ti", "Ti", "Ti", "Ti", "Ti", "Ti", "Ti", "Ti", "Ti", "Ti", "Ti", "Ti", "Ti", "Ti", "Ti", "Ti", "Ti", "Ti", "Ti", "Ti", "Ti", "Ti", "Ti", "Ni", "Ti", "Ti", "Ti", "Ti", "Ti", "Ti", "Ti", "Ti", "Ti", "Ti", "Ti", "Ti"], "cell": [[7.33775, 2.541871, 0.0], [1.46755, 7.625613, 0.0], [-0.807153, 4.109358, 27.962689]], "positions": [[0.009683, 4.595919, 22.214054], [5.844511, 6.298203, 24.522722], [1.458346, 7.180772, 22.20334], [-0.020499, 6.280934, 24.48628], [2.856177, 9.60102, 22.208939], [1.394008, 8.835296, 24.50631], [2.791996, 4.596221, 22.212646], [2.898822, 11.346037, 24.510704], [4.387991, 7.0591, 22.247023], [2.875026, 6.285244, 24.499802], [5.819966, 9.680214, 22.296098], [4.326482, 8.810933, 24.48153], [7.257182, 12.264948, 22.178989], [5.818946, 11.417002, 24.481433], [-0.035702, 4.606896, 26.847924], [8.108984, 9.803499, 1.193768], [1.425227, 7.146519, 26.856462], [0.739209, 2.201054, 1.183743], [2.877063, 9.685107, 26.859152], [2.229034, 4.740307, 1.203365], [4.365719, 12.228994, 26.864218], [3.712439, 7.312168, 1.200035], [4.366115, 7.148853, 26.8525], [3.715763, 2.191079, 1.191476], [5.821003, 9.698732, 26.838121], [5.189409, 4.751417, 1.193344], [7.289958, 12.225786, 26.864978], [6.639988, 7.278229, 1.234622], [2.210573, 8.145693, 3.52386], [8.048741, 9.856889, 5.792542], [2.262275, 2.975806, 3.510221], [0.839372, 2.192212, 5.830877], [3.721678, 5.605062, 3.498534], [2.302229, 4.707429, 5.694119], [5.234197, 8.122221, 3.606622], [3.656911, 7.308714, 5.77272], [5.169296, 3.098789, 3.512838], [5.221255, 9.835908, 5.803973], [6.668586, 5.648205, 3.587803], [5.216562, 4.849628, 5.840261], [8.05986, 8.131736, 3.624998], [6.623224, 7.321528, 6.224402], [1.186824, 5.853389, 19.785178], [6.854714, 8.167751, 17.494352], [3.972635, 4.847015, 19.764085], [2.250444, 4.570783, 17.461821], [0.821266, 8.794727, 19.741782], [6.435191, 11.124746, 17.493312], [3.420576, 7.75108, 19.788476], [1.792257, 7.449879, 17.459829], [6.153361, 6.580461, 19.784224], [4.527577, 6.409731, 17.475134], [3.046039, 10.716912, 19.741909], [-0.085459, 2.762399, 17.477005], [5.787806, 9.531575, 19.686744], [4.070103, 9.2872, 17.503363], [1.158794, 5.885687, 15.125749], [6.817055, 8.171183, 12.758695], [3.903428, 4.804178, 15.12806], [2.233572, 4.566064, 12.81624], [8.098087, 11.345332, 15.114467], [6.385393, 11.056624, 12.837776], [3.470126, 7.688295, 15.133871], [1.784955, 7.449522, 12.817096], [6.204218, 6.61786, 15.114339], [4.553587, 6.345658, 12.799329], [1.589697, 2.98626, 15.113181], [-0.105207, 2.757268, 12.797483], [5.786278, 9.507355, 15.155272], [4.107526, 9.254816, 12.843676], [1.137191, 5.834555, 10.474354], [6.965691, 8.578378, 8.273931], [3.927024, 4.782063, 10.457556], [2.174997, 4.487505, 8.26531], [8.043419, 11.327533, 10.490972], [4.949112, 3.435782, 8.160762], [3.440952, 7.655189, 10.533567], [1.820384, 7.51568, 8.216344], [6.208552, 6.725482, 10.373673], [4.519896, 6.381255, 8.180612], [1.614119, 2.92608, 10.499969], [7.200456, 5.281047, 8.249975], [5.7698, 9.489684, 10.503932], [4.072804, 9.170298, 8.204152]]}}, {"cell": "Σ7(0001) twist boundary with one Ni", "site": "in place of one Ti, 0.3 Å from site 2, with like sites only 2.93 Å apart, 12 neighbours at 2.40–3.27 Å and the next at 3.80", "energy_from_the_grain_eV": -0.238, "k_mesh": [5, 5, 1], "energy_eV": -213705.44841151353, "stress_GPa": [[0.9076, 0.0817, -0.1815], [0.0817, 1.1709, -0.1798], [-0.1815, -0.1798, 0.6198]], "total_site_moment_bohr_magnetons": 0.0, "start_made_by": "relaxation in the learned potential PET-MAD", "start_angstrom": {"symbols": ["Ti", "Ti", "Ti", "Ti", "Ti", "Ti", "Ti", "Ti", "Ti", "Ti", "Ti", "Ti", "Ti", "Ti", "Ti", "Ti", "Ti", "Ti", "Ti", "Ti", "Ti", "Ti", "Ti", "Ti", "Ti", "Ti", "Ti", "Ti", "Ti", "Ti", "Ti", "Ti", "Ti", "Ti", "Ti", "Ti", "Ti", "Ti", "Ti", "Ti", "Ti", "Ti", "Ti", "Ti", "Ti", "Ti", "Ti", "Ti", "Ti", "Ti", "Ti", "Ti", "Ti", "Ti", "Ti", "Ti", "Ti", "Ti", "Ti", "Ti", "Ti", "Ti", "Ti", "Ti", "Ti", "Ti", "Ti", "Ti", "Ti", "Ti", "Ti", "Ti", "Ti", "Ti", "Ti", "Ni", "Ti", "Ti", "Ti", "Ti", "Ti", "Ti", "Ti", "Ti"], "cell": [[7.33775, 2.541871, 0.0], [1.46755, 7.625613, 0.0], [-0.807153, 4.109358, 27.962689]], "positions": [[-0.027573, 4.498829, 22.205403], [5.770652, 6.195264, 24.508327], [1.405483, 7.112392, 22.245022], [-0.081587, 6.157958, 24.480153], [2.795183, 9.528788, 22.180683], [1.329126, 8.730242, 24.524235], [2.76434, 4.501118, 22.218488], [2.829231, 11.228076, 24.514975], [4.335863, 6.94435, 22.185125], [2.819718, 6.171517, 24.503796], [5.755933, 9.566453, 22.296573], [4.249291, 8.686636, 24.4768], [7.18488, 12.167976, 22.218188], [5.75117, 11.285686, 24.488388], [-0.114212, 4.452609, 26.841884], [7.987979, 9.641705, 1.186069], [1.339111, 7.003603, 26.859546], [0.661624, 2.019858, 1.189867], [2.811098, 9.531583, 26.857621], [2.154186, 4.579777, 1.213709], [4.282255, 12.085061, 26.857318], [3.612651, 7.101239, 1.188226], [4.277034, 7.002065, 26.846522], [3.611617, 2.028213, 1.184502], [5.740103, 9.531707, 26.830188], [5.090725, 4.57256, 1.227068], [7.213913, 12.083921, 26.857609], [6.554158, 7.078939, 1.193383], [2.137714, 7.895252, 3.483764], [8.005211, 9.656632, 5.773888], [2.118195, 2.794557, 3.531892], [0.739686, 1.920679, 5.827141], [3.659575, 5.376832, 3.597389], [2.022343, 4.499152, 5.685423], [5.077205, 7.947594, 3.519135], [3.57724, 7.068219, 5.75587], [5.073364, 2.902205, 3.575259], [5.176363, 9.595117, 5.763425], [6.533832, 5.35959, 3.586632], [5.016735, 4.518631, 6.216969], [7.95876, 7.947441, 3.539627], [6.445525, 7.023785, 5.849809], [1.24098, 5.944351, 19.782349], [6.920372, 8.304897, 17.503193], [3.998111, 4.9749, 19.791838], [2.310589, 4.707925, 17.46016], [0.901236, 8.905126, 19.792678], [6.496043, 11.289036, 17.499053], [3.478695, 7.881939, 19.754211], [1.839334, 7.592072, 17.471641], [6.194412, 6.68909, 19.739157], [4.573389, 6.548093, 17.456499], [3.109106, 10.80269, 19.74601], [-0.019545, 2.887598, 17.476226], [5.855515, 9.661411, 19.680875], [4.144058, 9.430336, 17.489811], [1.255007, 6.049041, 15.120592], [6.922469, 8.404898, 12.830347], [3.972637, 4.976489, 15.116859], [2.317755, 4.75631, 12.785924], [8.163214, 11.50999, 15.131098], [6.483534, 11.290323, 12.788169], [3.542864, 7.88241, 15.128538], [1.879995, 7.670776, 12.823613], [6.269436, 6.794088, 15.129946], [4.597946, 6.550793, 12.803601], [1.67118, 3.165967, 15.11427], [-0.004311, 2.932708, 12.838844], [5.869129, 9.694983, 15.155793], [4.205533, 9.451836, 12.837028], [1.296084, 6.10364, 10.45876], [7.001795, 8.424035, 8.190852], [4.08078, 4.960947, 10.3921], [2.423273, 4.73085, 8.227643], [8.141316, 11.556163, 10.488889], [5.245768, 3.340309, 8.355238], [3.559745, 7.915252, 10.489149], [1.917988, 7.690108, 8.204288], [6.320478, 6.880586, 10.536594], [4.724073, 6.67171, 8.223008], [1.652851, 3.166733, 10.476497], [7.260641, 5.500434, 8.24492], [5.84771, 9.756487, 10.485634], [4.155971, 9.503481, 8.247157]]}, "relaxed_by_dft_angstrom": {"symbols": ["Ti", "Ti", "Ti", "Ti", "Ti", "Ti", "Ti", "Ti", "Ti", "Ti", "Ti", "Ti", "Ti", "Ti", "Ti", "Ti", "Ti", "Ti", "Ti", "Ti", "Ti", "Ti", "Ti", "Ti", "Ti", "Ti", "Ti", "Ti", "Ti", "Ti", "Ti", "Ti", "Ti", "Ti", "Ti", "Ti", "Ti", "Ti", "Ti", "Ti", "Ti", "Ti", "Ti", "Ti", "Ti", "Ti", "Ti", "Ti", "Ti", "Ti", "Ti", "Ti", "Ti", "Ti", "Ti", "Ti", "Ti", "Ti", "Ti", "Ti", "Ti", "Ti", "Ti", "Ti", "Ti", "Ti", "Ti", "Ti", "Ti", "Ti", "Ti", "Ti", "Ti", "Ti", "Ti", "Ni", "Ti", "Ti", "Ti", "Ti", "Ti", "Ti", "Ti", "Ti"], "cell": [[7.33775, 2.541871, 0.0], [1.46755, 7.625613, 0.0], [-0.807153, 4.109358, 27.962689]], "positions": [[-0.035475, 4.479608, 22.200448], [5.769601, 6.182797, 24.503987], [1.405388, 7.089042, 22.245682], [-0.081133, 6.146952, 24.476814], [2.795457, 9.513436, 22.182396], [1.3337, 8.716231, 24.520745], [2.763422, 4.484054, 22.219666], [2.827218, 11.217216, 24.513016], [4.329893, 6.938942, 22.200246], [2.825703, 6.160343, 24.498685], [5.754678, 9.551103, 22.295879], [4.253776, 8.680824, 24.482243], [7.179988, 12.148339, 22.218769], [5.750024, 11.27161, 24.48803], [-0.112862, 4.446013, 26.843321], [7.988499, 9.6483, 1.18043], [1.339511, 6.998361, 26.864523], [0.656986, 2.023676, 1.191892], [2.815076, 9.529163, 26.864702], [2.157403, 4.586406, 1.206746], [4.284274, 12.078115, 26.854689], [3.611981, 7.106076, 1.196771], [4.276073, 7.001732, 26.854553], [3.624256, 2.024946, 1.182429], [5.738891, 9.523623, 26.84036], [5.087409, 4.574873, 1.233252], [7.212183, 12.079059, 26.855572], [6.55095, 7.074398, 1.19657], [2.144551, 7.908947, 3.48902], [7.973645, 9.676435, 5.77951], [2.129288, 2.833352, 3.512674], [0.762714, 1.950802, 5.828549], [3.657123, 5.406771, 3.616359], [2.024467, 4.547418, 5.702241], [5.084489, 7.954411, 3.52546], [3.576238, 7.135892, 5.817626], [5.079145, 2.926042, 3.577913], [5.147093, 9.658799, 5.764789], [6.536132, 5.380127, 3.602335], [5.006853, 4.564408, 6.165974], [7.956375, 7.954452, 3.529318], [6.466841, 7.057028, 5.870796], [1.24071, 5.964988, 19.777801], [6.919882, 8.317902, 17.503182], [4.004142, 4.986293, 19.794169], [2.315673, 4.714409, 17.464718], [0.898919, 8.919302, 19.780054], [6.499586, 11.287853, 17.495349], [3.487845, 7.895857, 19.763177], [1.846975, 7.603012, 17.475451], [6.204724, 6.710005, 19.73448], [4.579214, 6.549456, 17.45858], [3.10503, 10.81991, 19.759054], [-0.01509, 2.892929, 17.481516], [5.854049, 9.678859, 19.687196], [4.15172, 9.438797, 17.491334], [1.261905, 6.045116, 15.127455], [6.92432, 8.391779, 12.826076], [3.980574, 4.967701, 15.113293], [2.323996, 4.73987, 12.795467], [8.159894, 11.505501, 15.134071], [6.488805, 11.286214, 12.757847], [3.549485, 7.876457, 15.135215], [1.880779, 7.673086, 12.825237], [6.268197, 6.793946, 15.124428], [4.592214, 6.526458, 12.797163], [1.672936, 3.157327, 15.120536], [-0.003016, 2.921055, 12.839818], [5.878476, 9.699607, 15.151583], [4.218772, 9.444722, 12.833554], [1.312533, 6.086242, 10.494947], [6.98984, 8.456773, 8.18173], [4.065186, 4.90532, 10.373603], [2.327439, 4.706025, 8.24318], [8.146534, 11.52032, 10.485044], [5.255817, 3.383856, 8.243552], [3.570814, 7.890808, 10.508187], [1.965492, 7.640757, 8.191842], [6.334258, 6.856961, 10.535763], [4.712051, 6.608152, 8.238088], [1.638913, 3.127271, 10.498032], [7.225009, 5.496327, 8.213907], [5.859996, 9.73837, 10.485587], [4.120434, 9.488904, 8.218697]]}}, {"cell": "Σ7(0001) twist boundary with one Ni", "site": "in place of one Ti, 0.8 Å from site 1, with like sites only 2.60 Å apart, 5 neighbours at 2.42–2.61 Å and the next at 2.95", "energy_from_the_grain_eV": -0.211, "k_mesh": [5, 5, 1], "energy_eV": -213705.42160590304, "stress_GPa": [[0.9471, 0.1204, -0.1299], [0.1204, 0.9768, -0.6949], [-0.1299, -0.6949, 0.6254]], "total_site_moment_bohr_magnetons": 0.0, "start_made_by": "relaxation in the learned potential PET-MAD", "start_angstrom": {"symbols": ["Ti", "Ti", "Ti", "Ti", "Ti", "Ti", "Ti", "Ti", "Ti", "Ti", "Ti", "Ti", "Ti", "Ti", "Ti", "Ti", "Ti", "Ti", "Ti", "Ti", "Ti", "Ti", "Ti", "Ti", "Ti", "Ti", "Ti", "Ti", "Ti", "Ti", "Ti", "Ti", "Ti", "Ti", "Ti", "Ti", "Ti", "Ti", "Ti", "Ti", "Ti", "Ti", "Ti", "Ti", "Ti", "Ti", "Ti", "Ti", "Ti", "Ti", "Ti", "Ti", "Ti", "Ti", "Ti", "Ti", "Ti", "Ti", "Ti", "Ti", "Ti", "Ti", "Ti", "Ti", "Ti", "Ti", "Ti", "Ti", "Ti", "Ti", "Ti", "Ti", "Ti", "Ni", "Ti", "Ti", "Ti", "Ti", "Ti", "Ti", "Ti", "Ti", "Ti", "Ti"], "cell": [[7.33775, 2.541871, 0.0], [1.46755, 7.625613, 0.0], [-0.807153, 4.109358, 27.962689]], "positions": [[-0.007469, 4.412454, 22.185338], [5.787371, 6.115025, 24.501331], [1.439344, 7.049216, 22.233188], [-0.053271, 6.068079, 24.470772], [2.818277, 9.47325, 22.184895], [1.34425, 8.643645, 24.522717], [2.80096, 4.416795, 22.257995], [2.840769, 11.143077, 24.525503], [4.351415, 6.890541, 22.168197], [2.838869, 6.093922, 24.502521], [5.78377, 9.482267, 22.296393], [4.269465, 8.607033, 24.47934], [7.185107, 12.098453, 22.229819], [5.773296, 11.196786, 24.494394], [-0.098499, 4.361953, 26.840617], [8.030955, 9.517351, 1.188391], [1.355243, 6.90695, 26.858653], [0.688905, 1.912624, 1.187901], [2.822409, 9.424685, 26.858679], [2.157198, 4.442972, 1.262364], [4.295309, 11.982063, 26.860913], [3.63188, 6.9726, 1.188942], [4.299131, 6.893973, 26.842451], [3.601363, 1.907152, 1.180072], [5.758008, 9.437073, 26.825767], [5.096625, 4.454756, 1.180302], [7.238557, 11.990012, 26.861919], [6.573428, 7.001102, 1.189877], [2.151887, 7.832291, 3.485493], [8.039507, 9.484164, 5.770657], [2.167503, 2.726267, 3.607976], [0.677432, 1.87618, 5.832482], [3.585031, 5.248032, 3.598735], [2.066018, 4.313664, 6.254893], [5.075202, 7.788788, 3.520656], [3.518476, 6.930244, 5.735581], [5.103868, 2.69274, 3.497045], [5.184061, 9.400958, 5.753822], [6.538863, 5.26081, 3.50675], [5.068455, 4.358705, 5.711716], [8.035715, 7.78998, 3.610472], [6.474126, 6.908759, 5.826844], [1.209627, 5.980318, 19.753632], [6.89581, 8.371489, 17.495528], [3.96732, 5.019675, 19.804796], [2.290319, 4.756465, 17.465976], [0.899121, 8.945444, 19.789167], [6.485372, 11.351932, 17.50628], [3.47637, 7.916764, 19.754325], [1.827541, 7.647178, 17.470112], [6.176351, 6.747573, 19.711019], [4.553013, 6.600523, 17.449892], [3.081037, 10.836217, 19.780189], [-0.029929, 2.943582, 17.475694], [5.833834, 9.721976, 19.682149], [4.129432, 9.489386, 17.488454], [1.241284, 6.123753, 15.127701], [6.903623, 8.480629, 12.841829], [3.954684, 5.050993, 15.128418], [2.291967, 4.841019, 12.762702], [8.150231, 11.582655, 15.124684], [6.487157, 11.38888, 12.831005], [3.535208, 7.964584, 15.123109], [1.86199, 7.733837, 12.822303], [6.260613, 6.85385, 15.128068], [4.588914, 6.656895, 12.820631], [1.654981, 3.234738, 15.113094], [0.007124, 3.020433, 12.817563], [5.847391, 9.772207, 15.146722], [4.174653, 9.567194, 12.808806], [1.225444, 6.182587, 10.475036], [6.963021, 8.472295, 8.185558], [3.990689, 5.093076, 10.461814], [2.530515, 5.432439, 8.399338], [8.176401, 11.646531, 10.480461], [5.028078, 3.799008, 8.280417], [3.536755, 8.041082, 10.475395], [1.904877, 7.861498, 8.195066], [6.257379, 6.928796, 10.53212], [4.669196, 6.831413, 8.208441], [1.713132, 3.365096, 10.416657], [7.356801, 5.68313, 8.25183], [5.881867, 9.803224, 10.476521], [4.164896, 9.696805, 8.200063]]}, "relaxed_by_dft_angstrom": {"symbols": ["Ti", "Ti", "Ti", "Ti", "Ti", "Ti", "Ti", "Ti", "Ti", "Ti", "Ti", "Ti", "Ti", "Ti", "Ti", "Ti", "Ti", "Ti", "Ti", "Ti", "Ti", "Ti", "Ti", "Ti", "Ti", "Ti", "Ti", "Ti", "Ti", "Ti", "Ti", "Ti", "Ti", "Ti", "Ti", "Ti", "Ti", "Ti", "Ti", "Ti", "Ti", "Ti", "Ti", "Ti", "Ti", "Ti", "Ti", "Ti", "Ti", "Ti", "Ti", "Ti", "Ti", "Ti", "Ti", "Ti", "Ti", "Ti", "Ti", "Ti", "Ti", "Ti", "Ti", "Ti", "Ti", "Ti", "Ti", "Ti", "Ti", "Ti", "Ti", "Ti", "Ti", "Ni", "Ti", "Ti", "Ti", "Ti", "Ti", "Ti", "Ti", "Ti", "Ti", "Ti"], "cell": [[7.33775, 2.541871, 0.0], [1.46755, 7.625613, 0.0], [-0.807153, 4.109358, 27.962689]], "positions": [[-0.027979, 4.391981, 22.193026], [5.775644, 6.097761, 24.498336], [1.421609, 7.007785, 22.253774], [-0.066983, 6.054354, 24.473704], [2.806173, 9.448949, 22.183304], [1.345899, 8.628471, 24.522691], [2.796235, 4.396445, 22.250788], [2.831177, 11.131031, 24.521493], [4.34105, 6.874921, 22.173713], [2.847583, 6.086297, 24.499799], [5.771417, 9.464696, 22.29186], [4.27325, 8.597928, 24.480023], [7.17847, 12.062428, 22.233622], [5.768526, 11.173895, 24.497176], [-0.098517, 4.351332, 26.847012], [8.037106, 9.51151, 1.194], [1.35401, 6.899762, 26.863536], [0.695278, 1.914736, 1.199768], [2.824861, 9.419633, 26.866413], [2.163314, 4.441498, 1.255317], [4.294349, 11.975819, 26.851555], [3.633987, 6.96617, 1.188398], [4.296843, 6.890578, 26.851956], [3.600989, 1.902449, 1.18651], [5.755322, 9.428943, 26.840864], [5.094313, 4.45277, 1.189732], [7.237881, 11.981662, 26.865864], [6.579206, 7.00173, 1.194563], [2.152966, 7.82221, 3.486208], [8.030058, 9.446154, 5.790545], [2.162152, 2.744115, 3.599247], [0.701696, 1.834204, 5.847737], [3.555621, 5.22596, 3.63545], [2.085021, 4.322529, 6.236008], [5.083945, 7.79073, 3.518567], [3.53038, 6.933604, 5.773951], [5.1104, 2.672728, 3.49902], [5.177527, 9.424294, 5.78281], [6.547673, 5.255936, 3.512111], [5.094998, 4.347302, 5.733902], [8.053343, 7.758, 3.611943], [6.478265, 6.887938, 5.830605], [1.223991, 6.023126, 19.755464], [6.900007, 8.38693, 17.497876], [3.98114, 5.037339, 19.811295], [2.299573, 4.772361, 17.470797], [0.897489, 8.971815, 19.776154], [6.488681, 11.356231, 17.501952], [3.491541, 7.942892, 19.744946], [1.84116, 7.666163, 17.471718], [6.196822, 6.775668, 19.71428], [4.563828, 6.608768, 17.44643], [3.090664, 10.86013, 19.7783], [-0.018659, 2.953249, 17.479137], [5.839683, 9.744423, 19.685924], [4.14157, 9.506815, 17.484034], [1.247105, 6.127895, 15.134289], [6.907133, 8.477794, 12.839337], [3.954109, 5.055707, 15.127492], [2.279554, 4.834675, 12.750104], [8.152285, 11.585175, 15.129636], [6.494141, 11.38949, 12.828012], [3.539499, 7.975781, 15.113034], [1.864328, 7.730536, 12.819356], [6.263648, 6.855245, 15.122466], [4.584294, 6.660486, 12.813924], [1.660649, 3.243224, 15.110467], [0.016568, 3.016172, 12.813724], [5.850394, 9.778994, 15.134699], [4.175613, 9.583073, 12.79676], [1.252213, 6.192728, 10.488645], [6.946223, 8.482263, 8.181343], [3.956748, 5.100975, 10.479864], [2.511042, 5.444343, 8.333618], [8.192781, 11.655927, 10.483325], [5.003046, 3.791689, 8.268749], [3.527834, 8.054774, 10.469386], [1.8982, 7.903138, 8.15637], [6.257265, 6.922661, 10.544276], [4.655183, 6.829024, 8.20036], [1.698329, 3.415774, 10.379457], [7.314727, 5.700795, 8.213779], [5.884298, 9.802784, 10.481018], [4.143138, 9.706289, 8.196244]]}}], "run_times": ["r²SCAN lattice constants in the DFT code (2 atoms): 86 s on 16 vCPUs (Intel Xeon).", "r²SCAN equation of state in the DFT code (2 atoms): 23 s on 16 vCPUs (Intel Xeon).", "vibrations with the learned potential PET-MAD (96 atoms): 45 s on 16 vCPUs (AMD EPYC).", "search for sites, and vibrations, with the learned potential PET-MAD, 4 runs (84 to 112 atoms): 68 to 498 s each on 16 vCPUs (AMD EPYC, Intel Xeon).", "r²SCAN relaxation, 15 runs (84 to 113 atoms): 31 to 1,248 s each on 16 vCPUs (AMD EPYC, Intel Xeon).", "search for the boundary's structure with the learned potential PET-MAD, 3 runs (84 to 112 atoms): 113 to 236 s each on 16 vCPUs (AMD EPYC, Intel Xeon)."]}